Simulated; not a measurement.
{"series": "Added H atoms in amorphous In–Ga–Zn oxides with Ga:Zn = 1:1", "what_changes": "In's share of the cations, and the rate of cooling where the members' names differ in it", "about": "These values are gathered from the members' own records, and the series may have further members that aren't given here. A pair of members is compared in the methods that have both. The methods disagree on it if two put it in opposite orders, each by more than any stated margin, and it's otherwise too close to tell if one is within that margin. Signs are counted likewise. A percentage is null where the mean size is within the margin. Agreement between methods doesn't show that they're right.", "quantities": [{"quantity": "the share of sites that aren't at charge +1 with the Fermi level at the conduction edge, before any hop, in %", "methods_and_checks": ["Plane-wave PAW DFT, in periodic amorphous cells of about 72 metal atoms that a learned potential quenched and r²SCAN relaxed. r²SCAN found the structures, and the hybrids are single points there. DD-PBE0 has 1/ε∞ of exact exchange, and HISS is a double range-separated hybrid. \"HSE06, relaxed\" is no single point, but has each structure converged again in HSE06. At each charge DFT relaxed starting structures about the site, and for a full shell that stayed there a learned potential proposed more. The lowest form at the site was taken, which needn't be the lowest in the cell. Where hops were searched, it then settled, step by step, into any lower minimum that it reaches with its electrons kept, either over less than 0.2 eV or, if that minimum is no hop away, by a way no higher than its lowest hop. Values are for the settled form unless they say otherwise. H was searched throughout one sphere, of radius 3.5 Å about an O, so its forms lie at different places. At +1 it's a hydroxyl. At −1 it was searched as H⁻ on metal, and separately as a hydroxyl beside two electrons that metals trap within 4.2 Å of the H, and a level takes the lower of those in each method unless it says otherwise. That second search mostly began by drawing two metals together as the O between them made way. It had no learned potential, hops or settling, so how fast its form arises is unknown, and charge 0 wasn't started from it. A formation energy has the Fermi level at the conduction edge, counts O from ½O₂ and H from ½H₂ at rest, and has Kumagai and Oba's correction for a charge's images. A level (q/q′) is the Fermi level at which those charges tie. Levels are counted from the same method's conduction edge in the perfect cell, with its atoms at rest, so a negative one is in the gap and a positive one in the band. A site that traps nothing in r²SCAN counts as a donor in the hybrids too, in which no search was made. From each method's conduction edge, 29 levels lay on average 0.57 eV higher in r²SCAN than in the RPA with G₀W₀'s edge, and 0.40 higher in HSE06 (19 and 14% of G₀W₀'s gap). DD-PBE0's and HISS's differed from the RPA's by 2 and 5% of it (root mean squares), though their gaps are 17% wider. In a larger sample r²SCAN's offset from the RPA was about 60% greater in Ga₂O₃ than in In-rich films, and HSE06's 35% (from seven and eight levels), so both probably understate a fall in levels with Ga. Shallow forms may ionise in a larger cell, and are commonest in films with little Ga. We found no measured thermodynamic level or formation energy of this defect in an amorphous film, so those and their trends with composition are unchecked. r²SCAN and HSE06 make H a shallow donor in crystalline ZnO, In₂O₃ and β-Ga₂O₃, as H or muonium is observed to be, while DD-PBE0 and HISS put its (+1/−1) level 0.3 eV under β-Ga₂O₃'s conduction edge. In dense amorphous InGaZnO₄ each method makes the lowest H⁺ stabler than the lowest H⁻ up to the conduction edge, in all eight cells, and in HSE06 no neutral atom was stable at any of 58 sites, as measured carriers and muons imply. A hydroxyl beside two trapped electrons, which was searched after that check, is stabler than the cell's lowest H⁺ at the edge in one of them in DD-PBE0 and HISS, and in none in r²SCAN or HSE06. With no bar set, H⁻'s filled level there (at the 50 or so sites where it stood out from the valence band) was on average 27% shallower in HSE06 than a measured state that grows with H but may be OH's, and 3 to 6% deeper in HISS and DD-PBE0. Five of hydrogen's harmonic wavenumbers in crystalline ZnO and In₂O₃ were 5.3% from measured ones in r²SCAN (root mean square, with the stretches' anharmonicity taken out), which just misses our bar of 5%. HSE06's gap of amorphous InGaZnO₄ is 21% under measured ones, and DD-PBE0's and HISS's are 8 to 9% over."], "members": [{"member": "In:Ga:Zn = 0:1:1, cooled at 10 K/ps", "note": "Of 32 sites.", "r²SCAN": 0.0, "HSE06": 3.0, "DD-PBE0": 94.0, "HISS": 75.0}, {"member": "In:Ga:Zn = 1:1:1, cooled at 10 K/ps", "note": "Of 64 sites.", "r²SCAN": 0.0, "HSE06": 0.0, "DD-PBE0": 11.0, "HISS": 6.0}, {"member": "In:Ga:Zn = 2:1:1, cooled at 10 K/ps", "note": "Of 32 sites.", "r²SCAN": 0.0, "HSE06": 0.0, "DD-PBE0": 9.0, "HISS": 6.0}, {"member": "In:Ga:Zn = 3:1:1, cooled at 10 K/ps", "note": "Of 32 sites.", "r²SCAN": 0.0, "HSE06": 0.0, "DD-PBE0": 0.0, "HISS": 0.0}, {"member": "In:Ga:Zn = 4:1:1, cooled at 10 K/ps", "note": "Of 28 sites.", "r²SCAN": 0.0, "HSE06": 0.0, "DD-PBE0": 0.0, "HISS": 0.0}, {"member": "In:Ga:Zn = 10:1:1, cooled at 30 K/ps", "note": "Of 28 sites.", "r²SCAN": 0.0, "HSE06": 0.0, "DD-PBE0": 0.0, "HISS": 0.0}], "agreement": {"margin": 13.0, "all methods": {"on_each_member's_sign": {"agree": 0, "disagree": 0, "too_close_to_tell": 6}, "on_each_pair's_order": {"agree": 0, "disagree": 0, "too_close_to_tell": 15}}, "HSE06 against r²SCAN": {"on_each_member's_sign": {"agree": 0, "disagree": 0, "too_close_to_tell": 6}, "on_each_pair's_order": {"agree": 0, "disagree": 0, "too_close_to_tell": 15}, "mean_difference": 0.5, "mean_absolute_difference_as_percent_of_the_mean_size": null, "mean_absolute_difference_in_changes_between_members_as_percent_of_their_mean_size": null}, "DD-PBE0 against r²SCAN": {"on_each_member's_sign": {"agree": 0, "disagree": 0, "too_close_to_tell": 6}, "on_each_pair's_order": {"agree": 0, "disagree": 0, "too_close_to_tell": 15}, "mean_difference": 19.0, "mean_absolute_difference_as_percent_of_the_mean_size": null, "mean_absolute_difference_in_changes_between_members_as_percent_of_their_mean_size": null}, "HISS against r²SCAN": {"on_each_member's_sign": {"agree": 0, "disagree": 0, "too_close_to_tell": 6}, "on_each_pair's_order": {"agree": 0, "disagree": 0, "too_close_to_tell": 15}, "mean_difference": 14.5, "mean_absolute_difference_as_percent_of_the_mean_size": null, "mean_absolute_difference_in_changes_between_members_as_percent_of_their_mean_size": null}}}, {"quantity": "the mean over sites of the level (+1/−1) from the conduction edge, in eV", "methods_and_checks": ["Plane-wave PAW DFT, in periodic amorphous cells of about 72 metal atoms that a learned potential quenched and r²SCAN relaxed. r²SCAN found the structures, and the hybrids are single points there. DD-PBE0 has 1/ε∞ of exact exchange, and HISS is a double range-separated hybrid. \"HSE06, relaxed\" is no single point, but has each structure converged again in HSE06. At each charge DFT relaxed starting structures about the site, and for a full shell that stayed there a learned potential proposed more. The lowest form at the site was taken, which needn't be the lowest in the cell. Where hops were searched, it then settled, step by step, into any lower minimum that it reaches with its electrons kept, either over less than 0.2 eV or, if that minimum is no hop away, by a way no higher than its lowest hop. Values are for the settled form unless they say otherwise. H was searched throughout one sphere, of radius 3.5 Å about an O, so its forms lie at different places. At +1 it's a hydroxyl. At −1 it was searched as H⁻ on metal, and separately as a hydroxyl beside two electrons that metals trap within 4.2 Å of the H, and a level takes the lower of those in each method unless it says otherwise. That second search mostly began by drawing two metals together as the O between them made way. It had no learned potential, hops or settling, so how fast its form arises is unknown, and charge 0 wasn't started from it. A formation energy has the Fermi level at the conduction edge, counts O from ½O₂ and H from ½H₂ at rest, and has Kumagai and Oba's correction for a charge's images. A level (q/q′) is the Fermi level at which those charges tie. Levels are counted from the same method's conduction edge in the perfect cell, with its atoms at rest, so a negative one is in the gap and a positive one in the band. A site that has no such form, as one that traps nothing, has no value. Two sites of a cell that give the same values, as where they lead to one form, count once. The methods share their sites, so they can agree on a difference that is only the sites' scatter, and the margin is only about one standard error of a difference. From each method's conduction edge, 29 levels lay on average 0.57 eV higher in r²SCAN than in the RPA with G₀W₀'s edge, and 0.40 higher in HSE06 (19 and 14% of G₀W₀'s gap). DD-PBE0's and HISS's differed from the RPA's by 2 and 5% of it (root mean squares), though their gaps are 17% wider. In a larger sample r²SCAN's offset from the RPA was about 60% greater in Ga₂O₃ than in In-rich films, and HSE06's 35% (from seven and eight levels), so both probably understate a fall in levels with Ga. Shallow forms may ionise in a larger cell, and are commonest in films with little Ga. We found no measured thermodynamic level or formation energy of this defect in an amorphous film, so those and their trends with composition are unchecked. r²SCAN and HSE06 make H a shallow donor in crystalline ZnO, In₂O₃ and β-Ga₂O₃, as H or muonium is observed to be, while DD-PBE0 and HISS put its (+1/−1) level 0.3 eV under β-Ga₂O₃'s conduction edge. In dense amorphous InGaZnO₄ each method makes the lowest H⁺ stabler than the lowest H⁻ up to the conduction edge, in all eight cells, and in HSE06 no neutral atom was stable at any of 58 sites, as measured carriers and muons imply. A hydroxyl beside two trapped electrons, which was searched after that check, is stabler than the cell's lowest H⁺ at the edge in one of them in DD-PBE0 and HISS, and in none in r²SCAN or HSE06. With no bar set, H⁻'s filled level there (at the 50 or so sites where it stood out from the valence band) was on average 27% shallower in HSE06 than a measured state that grows with H but may be OH's, and 3 to 6% deeper in HISS and DD-PBE0. Five of hydrogen's harmonic wavenumbers in crystalline ZnO and In₂O₃ were 5.3% from measured ones in r²SCAN (root mean square, with the stretches' anharmonicity taken out), which just misses our bar of 5%. HSE06's gap of amorphous InGaZnO₄ is 21% under measured ones, and DD-PBE0's and HISS's are 8 to 9% over."], "members": [{"member": "In:Ga:Zn = 0:1:1, cooled at 10 K/ps", "note": "Over 31 of 32 sites, with a standard error of about 0.03. At 1 of those 31 sites it rests on a form that is shallow in r²SCAN, with a filled level over the conduction edge or within 0.3 eV of it, and half or more of such forms ionised in a larger cell.", "r²SCAN": 0.45, "HSE06": 0.22, "DD-PBE0": -0.29, "HISS": -0.11, "HSE06, relaxed": 0.2}, {"member": "In:Ga:Zn = 1:1:1, cooled at 10 K/ps", "note": "Over 62 of 64 sites, with a standard error of about 0.03. At 23 of those 62 sites it rests on a form that is shallow in r²SCAN, with a filled level over the conduction edge or within 0.3 eV of it, and half or more of such forms ionised in a larger cell.", "r²SCAN": 0.87, "HSE06": 0.68, "DD-PBE0": 0.29, "HISS": 0.39, "HSE06, relaxed": 0.64}, {"member": "In:Ga:Zn = 2:1:1, cooled at 10 K/ps", "note": "Over 26 of 32 sites, with a standard error of about 0.05. At 16 of those 26 sites it rests on a form that is shallow in r²SCAN, with a filled level over the conduction edge or within 0.3 eV of it, and half or more of such forms ionised in a larger cell.", "r²SCAN": 0.93, "HSE06": 0.77, "DD-PBE0": 0.41, "HISS": 0.49, "HSE06, relaxed": 0.72}, {"member": "In:Ga:Zn = 3:1:1, cooled at 10 K/ps", "note": "Over 32 of 32 sites, with a standard error of about 0.04. At 18 of those 32 sites it rests on a form that is shallow in r²SCAN, with a filled level over the conduction edge or within 0.3 eV of it, and half or more of such forms ionised in a larger cell.", "r²SCAN": 1.05, "HSE06": 0.9, "DD-PBE0": 0.57, "HISS": 0.62, "HSE06, relaxed": 0.86}, {"member": "In:Ga:Zn = 4:1:1, cooled at 10 K/ps", "note": "Over 25 of 28 sites, with a standard error of about 0.04. At 12 of those 25 sites it rests on a form that is shallow in r²SCAN, with a filled level over the conduction edge or within 0.3 eV of it, and half or more of such forms ionised in a larger cell.", "r²SCAN": 1.07, "HSE06": 0.91, "DD-PBE0": 0.59, "HISS": 0.6, "HSE06, relaxed": 0.87}, {"member": "In:Ga:Zn = 10:1:1, cooled at 30 K/ps", "note": "Over 23 of 28 sites, with a standard error of about 0.05. At 13 of those 23 sites it rests on a form that is shallow in r²SCAN, with a filled level over the conduction edge or within 0.3 eV of it, and half or more of such forms ionised in a larger cell.", "r²SCAN": 1.26, "HSE06": 1.13, "DD-PBE0": 0.84, "HISS": 0.85, "HSE06, relaxed": 1.08}], "agreement": {"margin": 0.07, "all methods": {"on_each_member's_sign": {"agree": 5, "disagree": 1}, "on_each_pair's_order": {"agree": 13, "disagree": 0, "too_close_to_tell": 2}}, "HSE06 against r²SCAN": {"on_each_member's_sign": {"agree": 6, "disagree": 0}, "on_each_pair's_order": {"agree": 13, "disagree": 0, "too_close_to_tell": 2}, "mean_difference": -0.17, "mean_absolute_difference_as_percent_of_the_mean_size": 18.1, "mean_absolute_difference_in_changes_between_members_as_percent_of_their_mean_size": 13.0}, "DD-PBE0 against r²SCAN": {"on_each_member's_sign": {"agree": 5, "disagree": 1}, "on_each_pair's_order": {"agree": 13, "disagree": 0, "too_close_to_tell": 2}, "mean_difference": -0.537, "mean_absolute_difference_as_percent_of_the_mean_size": 57.2, "mean_absolute_difference_in_changes_between_members_as_percent_of_their_mean_size": 40.7}, "HISS against r²SCAN": {"on_each_member's_sign": {"agree": 5, "disagree": 1}, "on_each_pair's_order": {"agree": 13, "disagree": 0, "too_close_to_tell": 2}, "mean_difference": -0.465, "mean_absolute_difference_as_percent_of_the_mean_size": 49.6, "mean_absolute_difference_in_changes_between_members_as_percent_of_their_mean_size": 19.5}, "HSE06, relaxed against r²SCAN": {"on_each_member's_sign": {"agree": 6, "disagree": 0}, "on_each_pair's_order": {"agree": 13, "disagree": 0, "too_close_to_tell": 2}, "mean_difference": -0.21, "mean_absolute_difference_as_percent_of_the_mean_size": 22.4, "mean_absolute_difference_in_changes_between_members_as_percent_of_their_mean_size": 10.1}}}, {"quantity": "the mean over sites of the level (+1/−1) from the conduction edge once each charge has made the most downhill of its lowest few hops, if any, in eV", "methods_and_checks": ["Plane-wave PAW DFT, in periodic amorphous cells of about 72 metal atoms that a learned potential quenched and r²SCAN relaxed. r²SCAN found the structures, and the hybrids are single points there. DD-PBE0 has 1/ε∞ of exact exchange, and HISS is a double range-separated hybrid. \"HSE06, relaxed\" is no single point, but has each structure converged again in HSE06. At each charge DFT relaxed starting structures about the site, and for a full shell that stayed there a learned potential proposed more. The lowest form at the site was taken, which needn't be the lowest in the cell. Where hops were searched, it then settled, step by step, into any lower minimum that it reaches with its electrons kept, either over less than 0.2 eV or, if that minimum is no hop away, by a way no higher than its lowest hop. Values are for the settled form unless they say otherwise. H was searched throughout one sphere, of radius 3.5 Å about an O, so its forms lie at different places. At +1 it's a hydroxyl. At −1 it was searched as H⁻ on metal, and separately as a hydroxyl beside two electrons that metals trap within 4.2 Å of the H, and a level takes the lower of those in each method unless it says otherwise. That second search mostly began by drawing two metals together as the O between them made way. It had no learned potential, hops or settling, so how fast its form arises is unknown, and charge 0 wasn't started from it. A formation energy has the Fermi level at the conduction edge, counts O from ½O₂ and H from ½H₂ at rest, and has Kumagai and Oba's correction for a charge's images. A level (q/q′) is the Fermi level at which those charges tie. Levels are counted from the same method's conduction edge in the perfect cell, with its atoms at rest, so a negative one is in the gap and a positive one in the band. A site that has no such form, as one that traps nothing, has no value. Two sites of a cell that give the same values, as where they lead to one form, count once. The methods share their sites, so they can agree on a difference that is only the sites' scatter, and the margin is only about one standard error of a difference. From each method's conduction edge, 29 levels lay on average 0.57 eV higher in r²SCAN than in the RPA with G₀W₀'s edge, and 0.40 higher in HSE06 (19 and 14% of G₀W₀'s gap). DD-PBE0's and HISS's differed from the RPA's by 2 and 5% of it (root mean squares), though their gaps are 17% wider. In a larger sample r²SCAN's offset from the RPA was about 60% greater in Ga₂O₃ than in In-rich films, and HSE06's 35% (from seven and eight levels), so both probably understate a fall in levels with Ga. Shallow forms may ionise in a larger cell, and are commonest in films with little Ga. We found no measured thermodynamic level or formation energy of this defect in an amorphous film, so those and their trends with composition are unchecked. r²SCAN and HSE06 make H a shallow donor in crystalline ZnO, In₂O₃ and β-Ga₂O₃, as H or muonium is observed to be, while DD-PBE0 and HISS put its (+1/−1) level 0.3 eV under β-Ga₂O₃'s conduction edge. In dense amorphous InGaZnO₄ each method makes the lowest H⁺ stabler than the lowest H⁻ up to the conduction edge, in all eight cells, and in HSE06 no neutral atom was stable at any of 58 sites, as measured carriers and muons imply. A hydroxyl beside two trapped electrons, which was searched after that check, is stabler than the cell's lowest H⁺ at the edge in one of them in DD-PBE0 and HISS, and in none in r²SCAN or HSE06. With no bar set, H⁻'s filled level there (at the 50 or so sites where it stood out from the valence band) was on average 27% shallower in HSE06 than a measured state that grows with H but may be OH's, and 3 to 6% deeper in HISS and DD-PBE0. Five of hydrogen's harmonic wavenumbers in crystalline ZnO and In₂O₃ were 5.3% from measured ones in r²SCAN (root mean square, with the stretches' anharmonicity taken out), which just misses our bar of 5%. HSE06's gap of amorphous InGaZnO₄ is 21% under measured ones, and DD-PBE0's and HISS's are 8 to 9% over."], "members": [{"member": "In:Ga:Zn = 0:1:1, cooled at 10 K/ps", "note": "Over 31 of 32 sites, with a standard error of about 0.03. At 1 of those 31 sites it rests on a form that is shallow in r²SCAN, with a filled level over the conduction edge or within 0.3 eV of it, and half or more of such forms ionised in a larger cell.", "r²SCAN": 0.45, "HSE06": 0.21, "DD-PBE0": -0.29, "HISS": -0.11, "HSE06, relaxed": 0.2}, {"member": "In:Ga:Zn = 1:1:1, cooled at 10 K/ps", "note": "Over 62 of 64 sites, with a standard error of about 0.03. At 23 of those 62 sites it rests on a form that is shallow in r²SCAN, with a filled level over the conduction edge or within 0.3 eV of it, and half or more of such forms ionised in a larger cell.", "r²SCAN": 0.88, "HSE06": 0.7, "DD-PBE0": 0.31, "HISS": 0.4, "HSE06, relaxed": 0.66}, {"member": "In:Ga:Zn = 2:1:1, cooled at 10 K/ps", "note": "Over 28 of 32 sites, with a standard error of about 0.05. At 17 of those 28 sites it rests on a form that is shallow in r²SCAN, with a filled level over the conduction edge or within 0.3 eV of it, and half or more of such forms ionised in a larger cell.", "r²SCAN": 0.95, "HSE06": 0.79, "DD-PBE0": 0.44, "HISS": 0.51, "HSE06, relaxed": 0.75}, {"member": "In:Ga:Zn = 3:1:1, cooled at 10 K/ps", "note": "Over 32 of 32 sites, with a standard error of about 0.04. At 18 of those 32 sites it rests on a form that is shallow in r²SCAN, with a filled level over the conduction edge or within 0.3 eV of it, and half or more of such forms ionised in a larger cell.", "r²SCAN": 1.06, "HSE06": 0.91, "DD-PBE0": 0.58, "HISS": 0.62, "HSE06, relaxed": 0.86}, {"member": "In:Ga:Zn = 4:1:1, cooled at 10 K/ps", "note": "Over 26 of 28 sites, with a standard error of about 0.04. At 12 of those 26 sites it rests on a form that is shallow in r²SCAN, with a filled level over the conduction edge or within 0.3 eV of it, and half or more of such forms ionised in a larger cell.", "r²SCAN": 1.08, "HSE06": 0.92, "DD-PBE0": 0.59, "HISS": 0.6, "HSE06, relaxed": 0.87}, {"member": "In:Ga:Zn = 10:1:1, cooled at 30 K/ps", "note": "Over 24 of 28 sites, with a standard error of about 0.05. At 13 of those 24 sites it rests on a form that is shallow in r²SCAN, with a filled level over the conduction edge or within 0.3 eV of it, and half or more of such forms ionised in a larger cell.", "r²SCAN": 1.27, "HSE06": 1.14, "DD-PBE0": 0.85, "HISS": 0.85, "HSE06, relaxed": 1.09}], "agreement": {"margin": 0.07, "all methods": {"on_each_member's_sign": {"agree": 5, "disagree": 1}, "on_each_pair's_order": {"agree": 13, "disagree": 0, "too_close_to_tell": 2}}, "HSE06 against r²SCAN": {"on_each_member's_sign": {"agree": 6, "disagree": 0}, "on_each_pair's_order": {"agree": 13, "disagree": 0, "too_close_to_tell": 2}, "mean_difference": -0.17, "mean_absolute_difference_as_percent_of_the_mean_size": 17.9, "mean_absolute_difference_in_changes_between_members_as_percent_of_their_mean_size": 13.3}, "DD-PBE0 against r²SCAN": {"on_each_member's_sign": {"agree": 5, "disagree": 1}, "on_each_pair's_order": {"agree": 13, "disagree": 0, "too_close_to_tell": 2}, "mean_difference": -0.535, "mean_absolute_difference_as_percent_of_the_mean_size": 56.4, "mean_absolute_difference_in_changes_between_members_as_percent_of_their_mean_size": 39.3}, "HISS against r²SCAN": {"on_each_member's_sign": {"agree": 5, "disagree": 1}, "on_each_pair's_order": {"agree": 13, "disagree": 0, "too_close_to_tell": 2}, "mean_difference": -0.47, "mean_absolute_difference_as_percent_of_the_mean_size": 49.6, "mean_absolute_difference_in_changes_between_members_as_percent_of_their_mean_size": 17.9}, "HSE06, relaxed against r²SCAN": {"on_each_member's_sign": {"agree": 6, "disagree": 0}, "on_each_pair's_order": {"agree": 13, "disagree": 0, "too_close_to_tell": 2}, "mean_difference": -0.21, "mean_absolute_difference_as_percent_of_the_mean_size": 22.1, "mean_absolute_difference_in_changes_between_members_as_percent_of_their_mean_size": 8.7}}}, {"quantity": "the mean over sites of the formation energy at charge +1, in eV", "methods_and_checks": ["Plane-wave PAW DFT, in periodic amorphous cells of about 72 metal atoms that a learned potential quenched and r²SCAN relaxed. r²SCAN found the structures, and the hybrids are single points there. DD-PBE0 has 1/ε∞ of exact exchange, and HISS is a double range-separated hybrid. \"HSE06, relaxed\" is no single point, but has each structure converged again in HSE06. At each charge DFT relaxed starting structures about the site, and for a full shell that stayed there a learned potential proposed more. The lowest form at the site was taken, which needn't be the lowest in the cell. Where hops were searched, it then settled, step by step, into any lower minimum that it reaches with its electrons kept, either over less than 0.2 eV or, if that minimum is no hop away, by a way no higher than its lowest hop. Values are for the settled form unless they say otherwise. H was searched throughout one sphere, of radius 3.5 Å about an O, so its forms lie at different places. At +1 it's a hydroxyl. At −1 it was searched as H⁻ on metal, and separately as a hydroxyl beside two electrons that metals trap within 4.2 Å of the H, and a level takes the lower of those in each method unless it says otherwise. That second search mostly began by drawing two metals together as the O between them made way. It had no learned potential, hops or settling, so how fast its form arises is unknown, and charge 0 wasn't started from it. A formation energy has the Fermi level at the conduction edge, counts O from ½O₂ and H from ½H₂ at rest, and has Kumagai and Oba's correction for a charge's images. A level (q/q′) is the Fermi level at which those charges tie. Levels are counted from the same method's conduction edge in the perfect cell, with its atoms at rest, so a negative one is in the gap and a positive one in the band. A site that has no such form, as one that traps nothing, has no value. Two sites of a cell that give the same values, as where they lead to one form, count once. The methods share their sites, so they can agree on a difference that is only the sites' scatter, and the margin is only about one standard error of a difference. From each method's conduction edge, 29 levels lay on average 0.57 eV higher in r²SCAN than in the RPA with G₀W₀'s edge, and 0.40 higher in HSE06 (19 and 14% of G₀W₀'s gap). DD-PBE0's and HISS's differed from the RPA's by 2 and 5% of it (root mean squares), though their gaps are 17% wider. In a larger sample r²SCAN's offset from the RPA was about 60% greater in Ga₂O₃ than in In-rich films, and HSE06's 35% (from seven and eight levels), so both probably understate a fall in levels with Ga. Shallow forms may ionise in a larger cell, and are commonest in films with little Ga. We found no measured thermodynamic level or formation energy of this defect in an amorphous film, so those and their trends with composition are unchecked. r²SCAN and HSE06 make H a shallow donor in crystalline ZnO, In₂O₃ and β-Ga₂O₃, as H or muonium is observed to be, while DD-PBE0 and HISS put its (+1/−1) level 0.3 eV under β-Ga₂O₃'s conduction edge. In dense amorphous InGaZnO₄ each method makes the lowest H⁺ stabler than the lowest H⁻ up to the conduction edge, in all eight cells, and in HSE06 no neutral atom was stable at any of 58 sites, as measured carriers and muons imply. A hydroxyl beside two trapped electrons, which was searched after that check, is stabler than the cell's lowest H⁺ at the edge in one of them in DD-PBE0 and HISS, and in none in r²SCAN or HSE06. With no bar set, H⁻'s filled level there (at the 50 or so sites where it stood out from the valence band) was on average 27% shallower in HSE06 than a measured state that grows with H but may be OH's, and 3 to 6% deeper in HISS and DD-PBE0. Five of hydrogen's harmonic wavenumbers in crystalline ZnO and In₂O₃ were 5.3% from measured ones in r²SCAN (root mean square, with the stretches' anharmonicity taken out), which just misses our bar of 5%. HSE06's gap of amorphous InGaZnO₄ is 21% under measured ones, and DD-PBE0's and HISS's are 8 to 9% over."], "members": [{"member": "In:Ga:Zn = 0:1:1, cooled at 10 K/ps", "note": "Over 31 of 32 sites, with a standard error of about 0.04.", "r²SCAN": -0.35, "HSE06": -0.1, "DD-PBE0": 0.4, "HISS": 0.23, "HSE06, relaxed": -0.08}, {"member": "In:Ga:Zn = 1:1:1, cooled at 10 K/ps", "note": "Over 60 of 64 sites, with a standard error of about 0.03.", "r²SCAN": -0.93, "HSE06": -0.75, "DD-PBE0": -0.36, "HISS": -0.43, "HSE06, relaxed": -0.71}, {"member": "In:Ga:Zn = 2:1:1, cooled at 10 K/ps", "note": "Over 31 of 32 sites, with a standard error of about 0.04.", "r²SCAN": -0.99, "HSE06": -0.82, "DD-PBE0": -0.46, "HISS": -0.48, "HSE06, relaxed": -0.78}, {"member": "In:Ga:Zn = 3:1:1, cooled at 10 K/ps", "note": "Over 32 of 32 sites, with a standard error of about 0.04.", "r²SCAN": -1.1, "HSE06": -0.98, "DD-PBE0": -0.64, "HISS": -0.67, "HSE06, relaxed": -0.94}, {"member": "In:Ga:Zn = 4:1:1, cooled at 10 K/ps", "note": "Over 25 of 28 sites, with a standard error of about 0.05.", "r²SCAN": -1.17, "HSE06": -1.01, "DD-PBE0": -0.69, "HISS": -0.65, "HSE06, relaxed": -0.96}, {"member": "In:Ga:Zn = 10:1:1, cooled at 30 K/ps", "note": "Over 24 of 28 sites, with a standard error of about 0.06.", "r²SCAN": -1.38, "HSE06": -1.29, "DD-PBE0": -1.0, "HISS": -1.01, "HSE06, relaxed": -1.24}], "agreement": {"margin": 0.08, "all methods": {"on_each_member's_sign": {"agree": 5, "disagree": 1}, "on_each_pair's_order": {"agree": 13, "disagree": 0, "too_close_to_tell": 2}}, "HSE06 against r²SCAN": {"on_each_member's_sign": {"agree": 6, "disagree": 0}, "on_each_pair's_order": {"agree": 13, "disagree": 0, "too_close_to_tell": 2}, "mean_difference": 0.162, "mean_absolute_difference_as_percent_of_the_mean_size": 16.4, "mean_absolute_difference_in_changes_between_members_as_percent_of_their_mean_size": 16.6}, "DD-PBE0 against r²SCAN": {"on_each_member's_sign": {"agree": 5, "disagree": 1}, "on_each_pair's_order": {"agree": 13, "disagree": 0, "too_close_to_tell": 2}, "mean_difference": 0.528, "mean_absolute_difference_as_percent_of_the_mean_size": 53.5, "mean_absolute_difference_in_changes_between_members_as_percent_of_their_mean_size": 37.3}, "HISS against r²SCAN": {"on_each_member's_sign": {"agree": 5, "disagree": 1}, "on_each_pair's_order": {"agree": 13, "disagree": 0, "too_close_to_tell": 2}, "mean_difference": 0.485, "mean_absolute_difference_as_percent_of_the_mean_size": 49.2, "mean_absolute_difference_in_changes_between_members_as_percent_of_their_mean_size": 22.2}, "HSE06, relaxed against r²SCAN": {"on_each_member's_sign": {"agree": 5, "disagree": 0, "too_close_to_tell": 1}, "on_each_pair's_order": {"agree": 13, "disagree": 0, "too_close_to_tell": 2}, "mean_difference": 0.202, "mean_absolute_difference_as_percent_of_the_mean_size": 20.4, "mean_absolute_difference_in_changes_between_members_as_percent_of_their_mean_size": 13.9}}}, {"quantity": "the mean over sites of the formation energy at charge −1, in eV", "methods_and_checks": ["Plane-wave PAW DFT, in periodic amorphous cells of about 72 metal atoms that a learned potential quenched and r²SCAN relaxed. r²SCAN found the structures, and the hybrids are single points there. DD-PBE0 has 1/ε∞ of exact exchange, and HISS is a double range-separated hybrid. \"HSE06, relaxed\" is no single point, but has each structure converged again in HSE06. At each charge DFT relaxed starting structures about the site, and for a full shell that stayed there a learned potential proposed more. The lowest form at the site was taken, which needn't be the lowest in the cell. Where hops were searched, it then settled, step by step, into any lower minimum that it reaches with its electrons kept, either over less than 0.2 eV or, if that minimum is no hop away, by a way no higher than its lowest hop. Values are for the settled form unless they say otherwise. H was searched throughout one sphere, of radius 3.5 Å about an O, so its forms lie at different places. At +1 it's a hydroxyl. At −1 it was searched as H⁻ on metal, and separately as a hydroxyl beside two electrons that metals trap within 4.2 Å of the H, and a level takes the lower of those in each method unless it says otherwise. That second search mostly began by drawing two metals together as the O between them made way. It had no learned potential, hops or settling, so how fast its form arises is unknown, and charge 0 wasn't started from it. A formation energy has the Fermi level at the conduction edge, counts O from ½O₂ and H from ½H₂ at rest, and has Kumagai and Oba's correction for a charge's images. A level (q/q′) is the Fermi level at which those charges tie. Levels are counted from the same method's conduction edge in the perfect cell, with its atoms at rest, so a negative one is in the gap and a positive one in the band. A site that has no such form, as one that traps nothing, has no value. Two sites of a cell that give the same values, as where they lead to one form, count once. The methods share their sites, so they can agree on a difference that is only the sites' scatter, and the margin is only about one standard error of a difference. From each method's conduction edge, 29 levels lay on average 0.57 eV higher in r²SCAN than in the RPA with G₀W₀'s edge, and 0.40 higher in HSE06 (19 and 14% of G₀W₀'s gap). DD-PBE0's and HISS's differed from the RPA's by 2 and 5% of it (root mean squares), though their gaps are 17% wider. In a larger sample r²SCAN's offset from the RPA was about 60% greater in Ga₂O₃ than in In-rich films, and HSE06's 35% (from seven and eight levels), so both probably understate a fall in levels with Ga. Shallow forms may ionise in a larger cell, and are commonest in films with little Ga. We found no measured thermodynamic level or formation energy of this defect in an amorphous film, so those and their trends with composition are unchecked. r²SCAN and HSE06 make H a shallow donor in crystalline ZnO, In₂O₃ and β-Ga₂O₃, as H or muonium is observed to be, while DD-PBE0 and HISS put its (+1/−1) level 0.3 eV under β-Ga₂O₃'s conduction edge. In dense amorphous InGaZnO₄ each method makes the lowest H⁺ stabler than the lowest H⁻ up to the conduction edge, in all eight cells, and in HSE06 no neutral atom was stable at any of 58 sites, as measured carriers and muons imply. A hydroxyl beside two trapped electrons, which was searched after that check, is stabler than the cell's lowest H⁺ at the edge in one of them in DD-PBE0 and HISS, and in none in r²SCAN or HSE06. With no bar set, H⁻'s filled level there (at the 50 or so sites where it stood out from the valence band) was on average 27% shallower in HSE06 than a measured state that grows with H but may be OH's, and 3 to 6% deeper in HISS and DD-PBE0. Five of hydrogen's harmonic wavenumbers in crystalline ZnO and In₂O₃ were 5.3% from measured ones in r²SCAN (root mean square, with the stretches' anharmonicity taken out), which just misses our bar of 5%. HSE06's gap of amorphous InGaZnO₄ is 21% under measured ones, and DD-PBE0's and HISS's are 8 to 9% over."], "members": [{"member": "In:Ga:Zn = 0:1:1, cooled at 10 K/ps", "note": "Over 31 of 32 sites, with a standard error of about 0.06. At 1 of those 31 sites it rests on a form that is shallow in r²SCAN, with a filled level over the conduction edge or within 0.3 eV of it, and half or more of such forms ionised in a larger cell.", "r²SCAN": 0.54, "HSE06": 0.33, "DD-PBE0": -0.19, "HISS": 0.0, "HSE06, relaxed": 0.31}, {"member": "In:Ga:Zn = 1:1:1, cooled at 10 K/ps", "note": "Over 61 of 64 sites, with a standard error of about 0.05. At 23 of those 61 sites it rests on a form that is shallow in r²SCAN, with a filled level over the conduction edge or within 0.3 eV of it, and half or more of such forms ionised in a larger cell.", "r²SCAN": 0.82, "HSE06": 0.62, "DD-PBE0": 0.23, "HISS": 0.36, "HSE06, relaxed": 0.58}, {"member": "In:Ga:Zn = 2:1:1, cooled at 10 K/ps", "note": "Over 27 of 32 sites, with a standard error of about 0.08. At 16 of those 27 sites it rests on a form that is shallow in r²SCAN, with a filled level over the conduction edge or within 0.3 eV of it, and half or more of such forms ionised in a larger cell.", "r²SCAN": 0.88, "HSE06": 0.73, "DD-PBE0": 0.38, "HISS": 0.52, "HSE06, relaxed": 0.68}, {"member": "In:Ga:Zn = 3:1:1, cooled at 10 K/ps", "note": "Over 32 of 32 sites, with a standard error of about 0.06. At 18 of those 32 sites it rests on a form that is shallow in r²SCAN, with a filled level over the conduction edge or within 0.3 eV of it, and half or more of such forms ionised in a larger cell.", "r²SCAN": 1.0, "HSE06": 0.83, "DD-PBE0": 0.5, "HISS": 0.58, "HSE06, relaxed": 0.78}, {"member": "In:Ga:Zn = 4:1:1, cooled at 10 K/ps", "note": "Over 28 of 28 sites, with a standard error of about 0.07. At 13 of those 28 sites it rests on a form that is shallow in r²SCAN, with a filled level over the conduction edge or within 0.3 eV of it, and half or more of such forms ionised in a larger cell.", "r²SCAN": 0.95, "HSE06": 0.8, "DD-PBE0": 0.48, "HISS": 0.52, "HSE06, relaxed": 0.76}, {"member": "In:Ga:Zn = 10:1:1, cooled at 30 K/ps", "note": "Over 26 of 28 sites, with a standard error of about 0.10. At 15 of those 26 sites it rests on a form that is shallow in r²SCAN, with a filled level over the conduction edge or within 0.3 eV of it, and half or more of such forms ionised in a larger cell.", "r²SCAN": 1.09, "HSE06": 0.92, "DD-PBE0": 0.62, "HISS": 0.64, "HSE06, relaxed": 0.87}], "agreement": {"margin": 0.15, "all methods": {"on_each_member's_sign": {"agree": 5, "disagree": 1}, "on_each_pair's_order": {"agree": 7, "disagree": 0, "too_close_to_tell": 8}}, "HSE06 against r²SCAN": {"on_each_member's_sign": {"agree": 6, "disagree": 0}, "on_each_pair's_order": {"agree": 8, "disagree": 0, "too_close_to_tell": 7}, "mean_difference": -0.175, "mean_absolute_difference_as_percent_of_the_mean_size": 19.9, "mean_absolute_difference_in_changes_between_members_as_percent_of_their_mean_size": 13.4}, "DD-PBE0 against r²SCAN": {"on_each_member's_sign": {"agree": 5, "disagree": 1}, "on_each_pair's_order": {"agree": 8, "disagree": 0, "too_close_to_tell": 7}, "mean_difference": -0.543, "mean_absolute_difference_as_percent_of_the_mean_size": 61.7, "mean_absolute_difference_in_changes_between_members_as_percent_of_their_mean_size": 49.4}, "HISS against r²SCAN": {"on_each_member's_sign": {"agree": 5, "disagree": 0, "too_close_to_tell": 1}, "on_each_pair's_order": {"agree": 7, "disagree": 0, "too_close_to_tell": 8}, "mean_difference": -0.443, "mean_absolute_difference_as_percent_of_the_mean_size": 50.4, "mean_absolute_difference_in_changes_between_members_as_percent_of_their_mean_size": 31.0}, "HSE06, relaxed against r²SCAN": {"on_each_member's_sign": {"agree": 6, "disagree": 0}, "on_each_pair's_order": {"agree": 8, "disagree": 0, "too_close_to_tell": 7}, "mean_difference": -0.217, "mean_absolute_difference_as_percent_of_the_mean_size": 24.6, "mean_absolute_difference_in_changes_between_members_as_percent_of_their_mean_size": 10.1}}}, {"quantity": "the mean over sites of the highest filled Kohn–Sham level with over 8% on H, where that is near or over the valence edge, at charge −1, from the conduction edge, in eV", "methods_and_checks": ["Plane-wave PAW DFT, in periodic amorphous cells of about 72 metal atoms that a learned potential quenched and r²SCAN relaxed. r²SCAN found the structures, and the hybrids are single points there. DD-PBE0 has 1/ε∞ of exact exchange, and HISS is a double range-separated hybrid. \"HSE06, relaxed\" is no single point, but has each structure converged again in HSE06. At each charge DFT relaxed starting structures about the site, and for a full shell that stayed there a learned potential proposed more. The lowest form at the site was taken, which needn't be the lowest in the cell. Where hops were searched, it then settled, step by step, into any lower minimum that it reaches with its electrons kept, either over less than 0.2 eV or, if that minimum is no hop away, by a way no higher than its lowest hop. Values are for the settled form unless they say otherwise. H was searched throughout one sphere, of radius 3.5 Å about an O, so its forms lie at different places. At +1 it's a hydroxyl. At −1 it was searched as H⁻ on metal, and separately as a hydroxyl beside two electrons that metals trap within 4.2 Å of the H, and a level takes the lower of those in each method unless it says otherwise. That second search mostly began by drawing two metals together as the O between them made way. It had no learned potential, hops or settling, so how fast its form arises is unknown, and charge 0 wasn't started from it. A formation energy has the Fermi level at the conduction edge, counts O from ½O₂ and H from ½H₂ at rest, and has Kumagai and Oba's correction for a charge's images. A level (q/q′) is the Fermi level at which those charges tie. Levels are counted from the same method's conduction edge in the perfect cell, with its atoms at rest, so a negative one is in the gap and a positive one in the band. A site that has no such form, as one that traps nothing, has no value. Two sites of a cell that give the same values, as where they lead to one form, count once. The methods share their sites, so they can agree on a difference that is only the sites' scatter, and the margin is only about one standard error of a difference. From each method's conduction edge, 29 levels lay on average 0.57 eV higher in r²SCAN than in the RPA with G₀W₀'s edge, and 0.40 higher in HSE06 (19 and 14% of G₀W₀'s gap). DD-PBE0's and HISS's differed from the RPA's by 2 and 5% of it (root mean squares), though their gaps are 17% wider. In a larger sample r²SCAN's offset from the RPA was about 60% greater in Ga₂O₃ than in In-rich films, and HSE06's 35% (from seven and eight levels), so both probably understate a fall in levels with Ga. Shallow forms may ionise in a larger cell, and are commonest in films with little Ga. We found no measured thermodynamic level or formation energy of this defect in an amorphous film, so those and their trends with composition are unchecked. r²SCAN and HSE06 make H a shallow donor in crystalline ZnO, In₂O₃ and β-Ga₂O₃, as H or muonium is observed to be, while DD-PBE0 and HISS put its (+1/−1) level 0.3 eV under β-Ga₂O₃'s conduction edge. In dense amorphous InGaZnO₄ each method makes the lowest H⁺ stabler than the lowest H⁻ up to the conduction edge, in all eight cells, and in HSE06 no neutral atom was stable at any of 58 sites, as measured carriers and muons imply. A hydroxyl beside two trapped electrons, which was searched after that check, is stabler than the cell's lowest H⁺ at the edge in one of them in DD-PBE0 and HISS, and in none in r²SCAN or HSE06. With no bar set, H⁻'s filled level there (at the 50 or so sites where it stood out from the valence band) was on average 27% shallower in HSE06 than a measured state that grows with H but may be OH's, and 3 to 6% deeper in HISS and DD-PBE0. Five of hydrogen's harmonic wavenumbers in crystalline ZnO and In₂O₃ were 5.3% from measured ones in r²SCAN (root mean square, with the stretches' anharmonicity taken out), which just misses our bar of 5%. HSE06's gap of amorphous InGaZnO₄ is 21% under measured ones, and DD-PBE0's and HISS's are 8 to 9% over."], "members": [{"member": "In:Ga:Zn = 0:1:1, cooled at 10 K/ps", "note": "Over 26 of 32 sites, with a standard error of about 0.05. It leaves out any site whose level is buried in the valence band in one of these methods, and so may be too shallow.", "HSE06": -2.42, "DD-PBE0": -3.64, "HISS": -3.24, "HSE06, relaxed": -2.44}, {"member": "In:Ga:Zn = 1:1:1, cooled at 10 K/ps", "note": "Over 50 of 64 sites, with a standard error of about 0.03. It leaves out any site whose level is buried in the valence band in one of these methods, and so may be too shallow.", "HSE06": -2.05, "DD-PBE0": -2.98, "HISS": -2.87, "HSE06, relaxed": -2.1}, {"member": "In:Ga:Zn = 2:1:1, cooled at 10 K/ps", "note": "Over 25 of 32 sites, with a standard error of about 0.05. It leaves out any site whose level is buried in the valence band in one of these methods, and so may be too shallow.", "HSE06": -1.87, "DD-PBE0": -2.7, "HISS": -2.67, "HSE06, relaxed": -1.91}, {"member": "In:Ga:Zn = 3:1:1, cooled at 10 K/ps", "note": "Over 27 of 32 sites, with a standard error of about 0.04. It leaves out any site whose level is buried in the valence band in one of these methods, and so may be too shallow.", "HSE06": -1.75, "DD-PBE0": -2.52, "HISS": -2.55, "HSE06, relaxed": -1.8}, {"member": "In:Ga:Zn = 4:1:1, cooled at 10 K/ps", "note": "Over 21 of 28 sites, with a standard error of about 0.03. It leaves out any site whose level is buried in the valence band in one of these methods, and so may be too shallow.", "r²SCAN": -0.87, "HSE06": -1.73, "DD-PBE0": -2.48, "HISS": -2.53, "HSE06, relaxed": -1.81}, {"member": "In:Ga:Zn = 10:1:1, cooled at 30 K/ps", "note": "Over 21 of 28 sites, with a standard error of about 0.04. It leaves out any site whose level is buried in the valence band in one of these methods, and so may be too shallow.", "r²SCAN": -0.8, "HSE06": -1.59, "DD-PBE0": -2.27, "HISS": -2.37}], "agreement": {"margin": 0.07, "all methods": {"on_each_member's_sign": {"agree": 6, "disagree": 0}, "on_each_pair's_order": {"agree": 13, "disagree": 0, "too_close_to_tell": 2}}, "DD-PBE0 against HSE06": {"on_each_member's_sign": {"agree": 6, "disagree": 0}, "on_each_pair's_order": {"agree": 14, "disagree": 0, "too_close_to_tell": 1}, "mean_difference": -0.863, "mean_absolute_difference_as_percent_of_the_mean_size": 45.4, "mean_absolute_difference_in_changes_between_members_as_percent_of_their_mean_size": 63.1}, "HISS against HSE06": {"on_each_member's_sign": {"agree": 6, "disagree": 0}, "on_each_pair's_order": {"agree": 14, "disagree": 0, "too_close_to_tell": 1}, "mean_difference": -0.803, "mean_absolute_difference_as_percent_of_the_mean_size": 42.2, "mean_absolute_difference_in_changes_between_members_as_percent_of_their_mean_size": 5.0}, "HSE06, relaxed against HSE06": {"on_each_member's_sign": {"agree": 5, "disagree": 0}, "on_each_pair's_order": {"agree": 9, "disagree": 0, "too_close_to_tell": 1}, "mean_difference": -0.048, "mean_absolute_difference_as_percent_of_the_mean_size": 2.4, "mean_absolute_difference_in_changes_between_members_as_percent_of_their_mean_size": 7.7}, "r²SCAN against HSE06": {"on_each_member's_sign": {"agree": 2, "disagree": 0}, "on_each_pair's_order": {"agree": 0, "disagree": 0, "too_close_to_tell": 1}, "mean_difference": 0.825, "mean_absolute_difference_as_percent_of_the_mean_size": 49.7, "mean_absolute_difference_in_changes_between_members_as_percent_of_their_mean_size": 50.0}}}, {"quantity": "the mean over sites of the trapped electrons' Kohn–Sham level, where it's the highest filled one, at charge −1, from the conduction edge, in eV", "methods_and_checks": ["Plane-wave PAW DFT, in periodic amorphous cells of about 72 metal atoms that a learned potential quenched and r²SCAN relaxed. r²SCAN found the structures, and the hybrids are single points there. DD-PBE0 has 1/ε∞ of exact exchange, and HISS is a double range-separated hybrid. \"HSE06, relaxed\" is no single point, but has each structure converged again in HSE06. At each charge DFT relaxed starting structures about the site, and for a full shell that stayed there a learned potential proposed more. The lowest form at the site was taken, which needn't be the lowest in the cell. Where hops were searched, it then settled, step by step, into any lower minimum that it reaches with its electrons kept, either over less than 0.2 eV or, if that minimum is no hop away, by a way no higher than its lowest hop. Values are for the settled form unless they say otherwise. H was searched throughout one sphere, of radius 3.5 Å about an O, so its forms lie at different places. At +1 it's a hydroxyl. At −1 it was searched as H⁻ on metal, and separately as a hydroxyl beside two electrons that metals trap within 4.2 Å of the H, and a level takes the lower of those in each method unless it says otherwise. That second search mostly began by drawing two metals together as the O between them made way. It had no learned potential, hops or settling, so how fast its form arises is unknown, and charge 0 wasn't started from it. A formation energy has the Fermi level at the conduction edge, counts O from ½O₂ and H from ½H₂ at rest, and has Kumagai and Oba's correction for a charge's images. A level (q/q′) is the Fermi level at which those charges tie. Levels are counted from the same method's conduction edge in the perfect cell, with its atoms at rest, so a negative one is in the gap and a positive one in the band. A site that has no such form, as one that traps nothing, has no value. Two sites of a cell that give the same values, as where they lead to one form, count once. The methods share their sites, so they can agree on a difference that is only the sites' scatter, and the margin is only about one standard error of a difference. From each method's conduction edge, 29 levels lay on average 0.57 eV higher in r²SCAN than in the RPA with G₀W₀'s edge, and 0.40 higher in HSE06 (19 and 14% of G₀W₀'s gap). DD-PBE0's and HISS's differed from the RPA's by 2 and 5% of it (root mean squares), though their gaps are 17% wider. In a larger sample r²SCAN's offset from the RPA was about 60% greater in Ga₂O₃ than in In-rich films, and HSE06's 35% (from seven and eight levels), so both probably understate a fall in levels with Ga. Shallow forms may ionise in a larger cell, and are commonest in films with little Ga. We found no measured thermodynamic level or formation energy of this defect in an amorphous film, so those and their trends with composition are unchecked. r²SCAN and HSE06 make H a shallow donor in crystalline ZnO, In₂O₃ and β-Ga₂O₃, as H or muonium is observed to be, while DD-PBE0 and HISS put its (+1/−1) level 0.3 eV under β-Ga₂O₃'s conduction edge. In dense amorphous InGaZnO₄ each method makes the lowest H⁺ stabler than the lowest H⁻ up to the conduction edge, in all eight cells, and in HSE06 no neutral atom was stable at any of 58 sites, as measured carriers and muons imply. A hydroxyl beside two trapped electrons, which was searched after that check, is stabler than the cell's lowest H⁺ at the edge in one of them in DD-PBE0 and HISS, and in none in r²SCAN or HSE06. With no bar set, H⁻'s filled level there (at the 50 or so sites where it stood out from the valence band) was on average 27% shallower in HSE06 than a measured state that grows with H but may be OH's, and 3 to 6% deeper in HISS and DD-PBE0. Five of hydrogen's harmonic wavenumbers in crystalline ZnO and In₂O₃ were 5.3% from measured ones in r²SCAN (root mean square, with the stretches' anharmonicity taken out), which just misses our bar of 5%. HSE06's gap of amorphous InGaZnO₄ is 21% under measured ones, and DD-PBE0's and HISS's are 8 to 9% over."], "members": [{"member": "In:Ga:Zn = 0:1:1, cooled at 10 K/ps", "note": "Over 30 of 32 sites, with a standard error of about 0.06. It leaves out any site whose level is buried in the valence band in one of these methods, and so may be too shallow. At 1 of those 30 sites it rests on a form that is shallow in r²SCAN, with a filled level over the conduction edge or within 0.3 eV of it, and half or more of such forms ionised in a larger cell.", "r²SCAN": -0.92, "HSE06": -1.68, "DD-PBE0": -2.79, "HISS": -2.29, "HSE06, relaxed": -1.68}, {"member": "In:Ga:Zn = 1:1:1, cooled at 10 K/ps", "note": "Over 59 of 64 sites, with a standard error of about 0.06. It leaves out any site whose level is buried in the valence band in one of these methods, and so may be too shallow. At 25 of those 59 sites it rests on a form that is shallow in r²SCAN, with a filled level over the conduction edge or within 0.3 eV of it, and half or more of such forms ionised in a larger cell.", "r²SCAN": -0.37, "HSE06": -0.94, "DD-PBE0": -1.77, "HISS": -1.42, "HSE06, relaxed": -1.06}, {"member": "In:Ga:Zn = 2:1:1, cooled at 10 K/ps", "note": "Over 27 of 32 sites, with a standard error of about 0.08. It leaves out any site whose level is buried in the valence band in one of these methods, and so may be too shallow. At 17 of those 27 sites it rests on a form that is shallow in r²SCAN, with a filled level over the conduction edge or within 0.3 eV of it, and half or more of such forms ionised in a larger cell.", "r²SCAN": -0.23, "HSE06": -0.76, "DD-PBE0": -1.53, "HISS": -1.24, "HSE06, relaxed": -0.91}, {"member": "In:Ga:Zn = 3:1:1, cooled at 10 K/ps", "note": "Over 31 of 32 sites, with a standard error of about 0.07. It leaves out any site whose level is buried in the valence band in one of these methods, and so may be too shallow. At 20 of those 31 sites it rests on a form that is shallow in r²SCAN, with a filled level over the conduction edge or within 0.3 eV of it, and half or more of such forms ionised in a larger cell.", "r²SCAN": -0.14, "HSE06": -0.64, "DD-PBE0": -1.35, "HISS": -1.09, "HSE06, relaxed": -0.8}, {"member": "In:Ga:Zn = 4:1:1, cooled at 10 K/ps", "note": "Over 24 of 28 sites, with a standard error of about 0.08. It leaves out any site whose level is buried in the valence band in one of these methods, and so may be too shallow. At 14 of those 24 sites it rests on a form that is shallow in r²SCAN, with a filled level over the conduction edge or within 0.3 eV of it, and half or more of such forms ionised in a larger cell.", "r²SCAN": -0.18, "HSE06": -0.68, "DD-PBE0": -1.37, "HISS": -1.15, "HSE06, relaxed": -0.85}, {"member": "In:Ga:Zn = 10:1:1, cooled at 30 K/ps", "note": "Over 28 of 28 sites, with a standard error of about 0.08. It leaves out any site whose level is buried in the valence band in one of these methods, and so may be too shallow. At 21 of those 28 sites it rests on a form that is shallow in r²SCAN, with a filled level over the conduction edge or within 0.3 eV of it, and half or more of such forms ionised in a larger cell.", "r²SCAN": -0.1, "HSE06": -0.57, "DD-PBE0": -1.2, "HISS": -1.01, "HSE06, relaxed": -0.74}], "agreement": {"margin": 0.11, "all methods": {"on_each_member's_sign": {"agree": 5, "disagree": 0, "too_close_to_tell": 1}, "on_each_pair's_order": {"agree": 10, "disagree": 0, "too_close_to_tell": 5}}, "HSE06 against r²SCAN": {"on_each_member's_sign": {"agree": 5, "disagree": 0, "too_close_to_tell": 1}, "on_each_pair's_order": {"agree": 10, "disagree": 0, "too_close_to_tell": 5}, "mean_difference": -0.555, "mean_absolute_difference_as_percent_of_the_mean_size": 171.6, "mean_absolute_difference_in_changes_between_members_as_percent_of_their_mean_size": 34.9}, "DD-PBE0 against r²SCAN": {"on_each_member's_sign": {"agree": 5, "disagree": 0, "too_close_to_tell": 1}, "on_each_pair's_order": {"agree": 10, "disagree": 0, "too_close_to_tell": 5}, "mean_difference": -1.34, "mean_absolute_difference_as_percent_of_the_mean_size": 416.0, "mean_absolute_difference_in_changes_between_members_as_percent_of_their_mean_size": 94.4}, "HISS against r²SCAN": {"on_each_member's_sign": {"agree": 5, "disagree": 0, "too_close_to_tell": 1}, "on_each_pair's_order": {"agree": 10, "disagree": 0, "too_close_to_tell": 5}, "mean_difference": -1.04, "mean_absolute_difference_as_percent_of_the_mean_size": 322.7, "mean_absolute_difference_in_changes_between_members_as_percent_of_their_mean_size": 54.5}, "HSE06, relaxed against r²SCAN": {"on_each_member's_sign": {"agree": 5, "disagree": 0, "too_close_to_tell": 1}, "on_each_pair's_order": {"agree": 10, "disagree": 0, "too_close_to_tell": 5}, "mean_difference": -0.683, "mean_absolute_difference_as_percent_of_the_mean_size": 211.3, "mean_absolute_difference_in_changes_between_members_as_percent_of_their_mean_size": 14.5}}}, {"quantity": "the mean over sites of the level (+1/−1) from the conduction edge with H⁻ alone at −1, in eV", "methods_and_checks": ["Plane-wave PAW DFT, in periodic amorphous cells of about 72 metal atoms that a learned potential quenched and r²SCAN relaxed. r²SCAN found the structures, and the hybrids are single points there. DD-PBE0 has 1/ε∞ of exact exchange, and HISS is a double range-separated hybrid. \"HSE06, relaxed\" is no single point, but has each structure converged again in HSE06. At each charge DFT relaxed starting structures about the site, and for a full shell that stayed there a learned potential proposed more. The lowest form at the site was taken, which needn't be the lowest in the cell. Where hops were searched, it then settled, step by step, into any lower minimum that it reaches with its electrons kept, either over less than 0.2 eV or, if that minimum is no hop away, by a way no higher than its lowest hop. Values are for the settled form unless they say otherwise. H was searched throughout one sphere, of radius 3.5 Å about an O, so its forms lie at different places. At +1 it's a hydroxyl. At −1 it was searched as H⁻ on metal, and separately as a hydroxyl beside two electrons that metals trap within 4.2 Å of the H, and a level takes the lower of those in each method unless it says otherwise. That second search mostly began by drawing two metals together as the O between them made way. It had no learned potential, hops or settling, so how fast its form arises is unknown, and charge 0 wasn't started from it. A formation energy has the Fermi level at the conduction edge, counts O from ½O₂ and H from ½H₂ at rest, and has Kumagai and Oba's correction for a charge's images. A level (q/q′) is the Fermi level at which those charges tie. Levels are counted from the same method's conduction edge in the perfect cell, with its atoms at rest, so a negative one is in the gap and a positive one in the band. A site that has no such form, as one that traps nothing, has no value. Two sites of a cell that give the same values, as where they lead to one form, count once. The methods share their sites, so they can agree on a difference that is only the sites' scatter, and the margin is only about one standard error of a difference. From each method's conduction edge, 29 levels lay on average 0.57 eV higher in r²SCAN than in the RPA with G₀W₀'s edge, and 0.40 higher in HSE06 (19 and 14% of G₀W₀'s gap). DD-PBE0's and HISS's differed from the RPA's by 2 and 5% of it (root mean squares), though their gaps are 17% wider. In a larger sample r²SCAN's offset from the RPA was about 60% greater in Ga₂O₃ than in In-rich films, and HSE06's 35% (from seven and eight levels), so both probably understate a fall in levels with Ga. Shallow forms may ionise in a larger cell, and are commonest in films with little Ga. We found no measured thermodynamic level or formation energy of this defect in an amorphous film, so those and their trends with composition are unchecked. r²SCAN and HSE06 make H a shallow donor in crystalline ZnO, In₂O₃ and β-Ga₂O₃, as H or muonium is observed to be, while DD-PBE0 and HISS put its (+1/−1) level 0.3 eV under β-Ga₂O₃'s conduction edge. In dense amorphous InGaZnO₄ each method makes the lowest H⁺ stabler than the lowest H⁻ up to the conduction edge, in all eight cells, and in HSE06 no neutral atom was stable at any of 58 sites, as measured carriers and muons imply. A hydroxyl beside two trapped electrons, which was searched after that check, is stabler than the cell's lowest H⁺ at the edge in one of them in DD-PBE0 and HISS, and in none in r²SCAN or HSE06. With no bar set, H⁻'s filled level there (at the 50 or so sites where it stood out from the valence band) was on average 27% shallower in HSE06 than a measured state that grows with H but may be OH's, and 3 to 6% deeper in HISS and DD-PBE0. Five of hydrogen's harmonic wavenumbers in crystalline ZnO and In₂O₃ were 5.3% from measured ones in r²SCAN (root mean square, with the stretches' anharmonicity taken out), which just misses our bar of 5%. HSE06's gap of amorphous InGaZnO₄ is 21% under measured ones, and DD-PBE0's and HISS's are 8 to 9% over."], "members": [{"member": "In:Ga:Zn = 0:1:1, cooled at 10 K/ps", "note": "Over 31 of 32 sites, with a standard error of about 0.03.", "r²SCAN": 0.56, "HSE06": 0.34, "DD-PBE0": -0.18, "HISS": 0.0, "HSE06, relaxed": 0.32}, {"member": "In:Ga:Zn = 1:1:1, cooled at 10 K/ps", "note": "Over 61 of 64 sites, with a standard error of about 0.02.", "r²SCAN": 1.07, "HSE06": 0.92, "DD-PBE0": 0.52, "HISS": 0.58, "HSE06, relaxed": 0.88}, {"member": "In:Ga:Zn = 2:1:1, cooled at 10 K/ps", "note": "Over 30 of 32 sites, with a standard error of about 0.03.", "r²SCAN": 1.18, "HSE06": 1.04, "DD-PBE0": 0.67, "HISS": 0.69, "HSE06, relaxed": 0.99}, {"member": "In:Ga:Zn = 3:1:1, cooled at 10 K/ps", "note": "Over 30 of 32 sites, with a standard error of about 0.03.", "r²SCAN": 1.28, "HSE06": 1.15, "DD-PBE0": 0.81, "HISS": 0.8, "HSE06, relaxed": 1.11}, {"member": "In:Ga:Zn = 4:1:1, cooled at 10 K/ps", "note": "Over 25 of 28 sites, with a standard error of about 0.04.", "r²SCAN": 1.3, "HSE06": 1.15, "DD-PBE0": 0.81, "HISS": 0.76, "HSE06, relaxed": 1.1}, {"member": "In:Ga:Zn = 10:1:1, cooled at 30 K/ps", "note": "Over 27 of 28 sites, with a standard error of about 0.04.", "r²SCAN": 1.44, "HSE06": 1.33, "DD-PBE0": 1.02, "HISS": 0.98}], "agreement": {"margin": 0.06, "all methods": {"on_each_member's_sign": {"agree": 5, "disagree": 1}, "on_each_pair's_order": {"agree": 14, "disagree": 0, "too_close_to_tell": 1}}, "HSE06 against r²SCAN": {"on_each_member's_sign": {"agree": 6, "disagree": 0}, "on_each_pair's_order": {"agree": 14, "disagree": 0, "too_close_to_tell": 1}, "mean_difference": -0.15, "mean_absolute_difference_as_percent_of_the_mean_size": 13.2, "mean_absolute_difference_in_changes_between_members_as_percent_of_their_mean_size": 11.9}, "DD-PBE0 against r²SCAN": {"on_each_member's_sign": {"agree": 5, "disagree": 1}, "on_each_pair's_order": {"agree": 14, "disagree": 0, "too_close_to_tell": 1}, "mean_difference": -0.53, "mean_absolute_difference_as_percent_of_the_mean_size": 46.6, "mean_absolute_difference_in_changes_between_members_as_percent_of_their_mean_size": 35.8}, "HISS against r²SCAN": {"on_each_member's_sign": {"agree": 5, "disagree": 0, "too_close_to_tell": 1}, "on_each_pair's_order": {"agree": 14, "disagree": 0, "too_close_to_tell": 1}, "mean_difference": -0.503, "mean_absolute_difference_as_percent_of_the_mean_size": 44.2, "mean_absolute_difference_in_changes_between_members_as_percent_of_their_mean_size": 13.1}, "HSE06, relaxed against r²SCAN": {"on_each_member's_sign": {"agree": 5, "disagree": 0}, "on_each_pair's_order": {"agree": 9, "disagree": 0, "too_close_to_tell": 1}, "mean_difference": -0.198, "mean_absolute_difference_as_percent_of_the_mean_size": 18.4, "mean_absolute_difference_in_changes_between_members_as_percent_of_their_mean_size": 8.9}}}, {"quantity": "the mean over sites of the formation energy at charge −1 with H⁻ alone, in eV", "methods_and_checks": ["Plane-wave PAW DFT, in periodic amorphous cells of about 72 metal atoms that a learned potential quenched and r²SCAN relaxed. r²SCAN found the structures, and the hybrids are single points there. DD-PBE0 has 1/ε∞ of exact exchange, and HISS is a double range-separated hybrid. \"HSE06, relaxed\" is no single point, but has each structure converged again in HSE06. At each charge DFT relaxed starting structures about the site, and for a full shell that stayed there a learned potential proposed more. The lowest form at the site was taken, which needn't be the lowest in the cell. Where hops were searched, it then settled, step by step, into any lower minimum that it reaches with its electrons kept, either over less than 0.2 eV or, if that minimum is no hop away, by a way no higher than its lowest hop. Values are for the settled form unless they say otherwise. H was searched throughout one sphere, of radius 3.5 Å about an O, so its forms lie at different places. At +1 it's a hydroxyl. At −1 it was searched as H⁻ on metal, and separately as a hydroxyl beside two electrons that metals trap within 4.2 Å of the H, and a level takes the lower of those in each method unless it says otherwise. That second search mostly began by drawing two metals together as the O between them made way. It had no learned potential, hops or settling, so how fast its form arises is unknown, and charge 0 wasn't started from it. A formation energy has the Fermi level at the conduction edge, counts O from ½O₂ and H from ½H₂ at rest, and has Kumagai and Oba's correction for a charge's images. A level (q/q′) is the Fermi level at which those charges tie. Levels are counted from the same method's conduction edge in the perfect cell, with its atoms at rest, so a negative one is in the gap and a positive one in the band. A site that has no such form, as one that traps nothing, has no value. Two sites of a cell that give the same values, as where they lead to one form, count once. The methods share their sites, so they can agree on a difference that is only the sites' scatter, and the margin is only about one standard error of a difference. From each method's conduction edge, 29 levels lay on average 0.57 eV higher in r²SCAN than in the RPA with G₀W₀'s edge, and 0.40 higher in HSE06 (19 and 14% of G₀W₀'s gap). DD-PBE0's and HISS's differed from the RPA's by 2 and 5% of it (root mean squares), though their gaps are 17% wider. In a larger sample r²SCAN's offset from the RPA was about 60% greater in Ga₂O₃ than in In-rich films, and HSE06's 35% (from seven and eight levels), so both probably understate a fall in levels with Ga. Shallow forms may ionise in a larger cell, and are commonest in films with little Ga. We found no measured thermodynamic level or formation energy of this defect in an amorphous film, so those and their trends with composition are unchecked. r²SCAN and HSE06 make H a shallow donor in crystalline ZnO, In₂O₃ and β-Ga₂O₃, as H or muonium is observed to be, while DD-PBE0 and HISS put its (+1/−1) level 0.3 eV under β-Ga₂O₃'s conduction edge. In dense amorphous InGaZnO₄ each method makes the lowest H⁺ stabler than the lowest H⁻ up to the conduction edge, in all eight cells, and in HSE06 no neutral atom was stable at any of 58 sites, as measured carriers and muons imply. A hydroxyl beside two trapped electrons, which was searched after that check, is stabler than the cell's lowest H⁺ at the edge in one of them in DD-PBE0 and HISS, and in none in r²SCAN or HSE06. With no bar set, H⁻'s filled level there (at the 50 or so sites where it stood out from the valence band) was on average 27% shallower in HSE06 than a measured state that grows with H but may be OH's, and 3 to 6% deeper in HISS and DD-PBE0. Five of hydrogen's harmonic wavenumbers in crystalline ZnO and In₂O₃ were 5.3% from measured ones in r²SCAN (root mean square, with the stretches' anharmonicity taken out), which just misses our bar of 5%. HSE06's gap of amorphous InGaZnO₄ is 21% under measured ones, and DD-PBE0's and HISS's are 8 to 9% over."], "members": [{"member": "In:Ga:Zn = 0:1:1, cooled at 10 K/ps", "note": "Over 31 of 32 sites, with a standard error of about 0.06.", "r²SCAN": 0.76, "HSE06": 0.57, "DD-PBE0": 0.04, "HISS": 0.21, "HSE06, relaxed": 0.55}, {"member": "In:Ga:Zn = 1:1:1, cooled at 10 K/ps", "note": "Over 60 of 64 sites, with a standard error of about 0.04.", "r²SCAN": 1.22, "HSE06": 1.08, "DD-PBE0": 0.67, "HISS": 0.73, "HSE06, relaxed": 1.05}, {"member": "In:Ga:Zn = 2:1:1, cooled at 10 K/ps", "note": "Over 31 of 32 sites, with a standard error of about 0.04.", "r²SCAN": 1.38, "HSE06": 1.26, "DD-PBE0": 0.89, "HISS": 0.91, "HSE06, relaxed": 1.22}, {"member": "In:Ga:Zn = 3:1:1, cooled at 10 K/ps", "note": "Over 30 of 32 sites, with a standard error of about 0.05.", "r²SCAN": 1.47, "HSE06": 1.34, "DD-PBE0": 0.99, "HISS": 0.94, "HSE06, relaxed": 1.3}, {"member": "In:Ga:Zn = 4:1:1, cooled at 10 K/ps", "note": "Over 26 of 28 sites, with a standard error of about 0.06.", "r²SCAN": 1.44, "HSE06": 1.31, "DD-PBE0": 0.97, "HISS": 0.89, "HSE06, relaxed": 1.26}, {"member": "In:Ga:Zn = 10:1:1, cooled at 30 K/ps", "note": "Over 23 of 28 sites, with a standard error of about 0.09.", "r²SCAN": 1.49, "HSE06": 1.34, "DD-PBE0": 1.03, "HISS": 0.91, "HSE06, relaxed": 1.3}], "agreement": {"margin": 0.13, "all methods": {"on_each_member's_sign": {"agree": 5, "disagree": 0, "too_close_to_tell": 1}, "on_each_pair's_order": {"agree": 9, "disagree": 0, "too_close_to_tell": 6}}, "HSE06 against r²SCAN": {"on_each_member's_sign": {"agree": 6, "disagree": 0}, "on_each_pair's_order": {"agree": 9, "disagree": 0, "too_close_to_tell": 6}, "mean_difference": -0.143, "mean_absolute_difference_as_percent_of_the_mean_size": 11.1, "mean_absolute_difference_in_changes_between_members_as_percent_of_their_mean_size": 9.4}, "DD-PBE0 against r²SCAN": {"on_each_member's_sign": {"agree": 5, "disagree": 0, "too_close_to_tell": 1}, "on_each_pair's_order": {"agree": 9, "disagree": 0, "too_close_to_tell": 6}, "mean_difference": -0.528, "mean_absolute_difference_as_percent_of_the_mean_size": 40.9, "mean_absolute_difference_in_changes_between_members_as_percent_of_their_mean_size": 34.8}, "HISS against r²SCAN": {"on_each_member's_sign": {"agree": 6, "disagree": 0}, "on_each_pair's_order": {"agree": 9, "disagree": 0, "too_close_to_tell": 6}, "mean_difference": -0.528, "mean_absolute_difference_as_percent_of_the_mean_size": 40.9, "mean_absolute_difference_in_changes_between_members_as_percent_of_their_mean_size": 16.8}, "HSE06, relaxed against r²SCAN": {"on_each_member's_sign": {"agree": 6, "disagree": 0}, "on_each_pair's_order": {"agree": 9, "disagree": 0, "too_close_to_tell": 6}, "mean_difference": -0.18, "mean_absolute_difference_as_percent_of_the_mean_size": 13.9, "mean_absolute_difference_in_changes_between_members_as_percent_of_their_mean_size": 7.2}}}, {"quantity": "the mean over sites of the energy at charge −1 of the hydroxyl beside trapped electrons, over H⁻'s, in eV", "methods_and_checks": ["Plane-wave PAW DFT, in periodic amorphous cells of about 72 metal atoms that a learned potential quenched and r²SCAN relaxed. r²SCAN found the structures, and the hybrids are single points there. DD-PBE0 has 1/ε∞ of exact exchange, and HISS is a double range-separated hybrid. \"HSE06, relaxed\" is no single point, but has each structure converged again in HSE06. At each charge DFT relaxed starting structures about the site, and for a full shell that stayed there a learned potential proposed more. The lowest form at the site was taken, which needn't be the lowest in the cell. Where hops were searched, it then settled, step by step, into any lower minimum that it reaches with its electrons kept, either over less than 0.2 eV or, if that minimum is no hop away, by a way no higher than its lowest hop. Values are for the settled form unless they say otherwise. H was searched throughout one sphere, of radius 3.5 Å about an O, so its forms lie at different places. At +1 it's a hydroxyl. At −1 it was searched as H⁻ on metal, and separately as a hydroxyl beside two electrons that metals trap within 4.2 Å of the H, and a level takes the lower of those in each method unless it says otherwise. That second search mostly began by drawing two metals together as the O between them made way. It had no learned potential, hops or settling, so how fast its form arises is unknown, and charge 0 wasn't started from it. A formation energy has the Fermi level at the conduction edge, counts O from ½O₂ and H from ½H₂ at rest, and has Kumagai and Oba's correction for a charge's images. A level (q/q′) is the Fermi level at which those charges tie. Levels are counted from the same method's conduction edge in the perfect cell, with its atoms at rest, so a negative one is in the gap and a positive one in the band. A site that has no such form, as one that traps nothing, has no value. Two sites of a cell that give the same values, as where they lead to one form, count once. The methods share their sites, so they can agree on a difference that is only the sites' scatter, and the margin is only about one standard error of a difference. From each method's conduction edge, 29 levels lay on average 0.57 eV higher in r²SCAN than in the RPA with G₀W₀'s edge, and 0.40 higher in HSE06 (19 and 14% of G₀W₀'s gap). DD-PBE0's and HISS's differed from the RPA's by 2 and 5% of it (root mean squares), though their gaps are 17% wider. In a larger sample r²SCAN's offset from the RPA was about 60% greater in Ga₂O₃ than in In-rich films, and HSE06's 35% (from seven and eight levels), so both probably understate a fall in levels with Ga. Shallow forms may ionise in a larger cell, and are commonest in films with little Ga. We found no measured thermodynamic level or formation energy of this defect in an amorphous film, so those and their trends with composition are unchecked. r²SCAN and HSE06 make H a shallow donor in crystalline ZnO, In₂O₃ and β-Ga₂O₃, as H or muonium is observed to be, while DD-PBE0 and HISS put its (+1/−1) level 0.3 eV under β-Ga₂O₃'s conduction edge. In dense amorphous InGaZnO₄ each method makes the lowest H⁺ stabler than the lowest H⁻ up to the conduction edge, in all eight cells, and in HSE06 no neutral atom was stable at any of 58 sites, as measured carriers and muons imply. A hydroxyl beside two trapped electrons, which was searched after that check, is stabler than the cell's lowest H⁺ at the edge in one of them in DD-PBE0 and HISS, and in none in r²SCAN or HSE06. With no bar set, H⁻'s filled level there (at the 50 or so sites where it stood out from the valence band) was on average 27% shallower in HSE06 than a measured state that grows with H but may be OH's, and 3 to 6% deeper in HISS and DD-PBE0. Five of hydrogen's harmonic wavenumbers in crystalline ZnO and In₂O₃ were 5.3% from measured ones in r²SCAN (root mean square, with the stretches' anharmonicity taken out), which just misses our bar of 5%. HSE06's gap of amorphous InGaZnO₄ is 21% under measured ones, and DD-PBE0's and HISS's are 8 to 9% over."], "members": [{"member": "In:Ga:Zn = 0:1:1, cooled at 10 K/ps", "note": "Over 31 of 32 sites, with a standard error of about 0.07. At 1 of those 31 sites it rests on a form that is shallow in r²SCAN, with a filled level over the conduction edge or within 0.3 eV of it, and half or more of such forms ionised in a larger cell.", "r²SCAN": -0.12, "HSE06": -0.17, "DD-PBE0": -0.13, "HISS": -0.08, "HSE06, relaxed": -0.17}, {"member": "In:Ga:Zn = 1:1:1, cooled at 10 K/ps", "note": "Over 57 of 64 sites, with a standard error of about 0.06. At 23 of those 57 sites it rests on a form that is shallow in r²SCAN, with a filled level over the conduction edge or within 0.3 eV of it, and half or more of such forms ionised in a larger cell.", "r²SCAN": -0.36, "HSE06": -0.43, "DD-PBE0": -0.4, "HISS": -0.29, "HSE06, relaxed": -0.44}, {"member": "In:Ga:Zn = 2:1:1, cooled at 10 K/ps", "note": "Over 26 of 32 sites, with a standard error of about 0.08. At 16 of those 26 sites it rests on a form that is shallow in r²SCAN, with a filled level over the conduction edge or within 0.3 eV of it, and half or more of such forms ionised in a larger cell.", "r²SCAN": -0.49, "HSE06": -0.53, "DD-PBE0": -0.51, "HISS": -0.36, "HSE06, relaxed": -0.54}, {"member": "In:Ga:Zn = 3:1:1, cooled at 10 K/ps", "note": "Over 30 of 32 sites, with a standard error of about 0.07. At 19 of those 30 sites it rests on a form that is shallow in r²SCAN, with a filled level over the conduction edge or within 0.3 eV of it, and half or more of such forms ionised in a larger cell.", "r²SCAN": -0.45, "HSE06": -0.47, "DD-PBE0": -0.45, "HISS": -0.28, "HSE06, relaxed": -0.49}, {"member": "In:Ga:Zn = 4:1:1, cooled at 10 K/ps", "note": "Over 25 of 28 sites, with a standard error of about 0.09. At 13 of those 25 sites it rests on a form that is shallow in r²SCAN, with a filled level over the conduction edge or within 0.3 eV of it, and half or more of such forms ionised in a larger cell.", "r²SCAN": -0.51, "HSE06": -0.53, "DD-PBE0": -0.51, "HISS": -0.33, "HSE06, relaxed": -0.53}, {"member": "In:Ga:Zn = 10:1:1, cooled at 30 K/ps", "note": "Over 23 of 28 sites, with a standard error of about 0.08. At 18 of those 23 sites it rests on a form that is shallow in r²SCAN, with a filled level over the conduction edge or within 0.3 eV of it, and half or more of such forms ionised in a larger cell.", "r²SCAN": -0.33, "HSE06": -0.35, "DD-PBE0": -0.33, "HISS": -0.13, "HSE06, relaxed": -0.37}], "agreement": {"margin": 0.13, "all methods": {"on_each_member's_sign": {"agree": 4, "disagree": 0, "too_close_to_tell": 2}, "on_each_pair's_order": {"agree": 6, "disagree": 0, "too_close_to_tell": 9}}, "HSE06 against r²SCAN": {"on_each_member's_sign": {"agree": 5, "disagree": 0, "too_close_to_tell": 1}, "on_each_pair's_order": {"agree": 7, "disagree": 0, "too_close_to_tell": 8}, "mean_difference": -0.0367, "mean_absolute_difference_as_percent_of_the_mean_size": 9.7, "mean_absolute_difference_in_changes_between_members_as_percent_of_their_mean_size": 14.3}, "DD-PBE0 against r²SCAN": {"on_each_member's_sign": {"agree": 5, "disagree": 0, "too_close_to_tell": 1}, "on_each_pair's_order": {"agree": 7, "disagree": 0, "too_close_to_tell": 8}, "mean_difference": -0.0117, "mean_absolute_difference_as_percent_of_the_mean_size": 3.1, "mean_absolute_difference_in_changes_between_members_as_percent_of_their_mean_size": 10.7}, "HISS against r²SCAN": {"on_each_member's_sign": {"agree": 4, "disagree": 0, "too_close_to_tell": 2}, "on_each_pair's_order": {"agree": 6, "disagree": 0, "too_close_to_tell": 9}, "mean_difference": 0.132, "mean_absolute_difference_as_percent_of_the_mean_size": 35.0, "mean_absolute_difference_in_changes_between_members_as_percent_of_their_mean_size": 46.4}, "HSE06, relaxed against r²SCAN": {"on_each_member's_sign": {"agree": 5, "disagree": 0, "too_close_to_tell": 1}, "on_each_pair's_order": {"agree": 7, "disagree": 0, "too_close_to_tell": 8}, "mean_difference": -0.0467, "mean_absolute_difference_as_percent_of_the_mean_size": 12.4, "mean_absolute_difference_in_changes_between_members_as_percent_of_their_mean_size": 13.5}}}, {"quantity": "the mean over sites of the barrier of the lowest hop found at charge +1 (the proton moves to another O), in eV", "methods_and_checks": ["Plane-wave PAW DFT, in periodic amorphous cells of about 72 metal atoms that a learned potential quenched and r²SCAN relaxed. r²SCAN found the structures, and the hybrids are single points there. DD-PBE0 has 1/ε∞ of exact exchange, and HISS is a double range-separated hybrid. \"HSE06, relaxed\" is no single point, but has each structure converged again in HSE06. At each charge DFT relaxed starting structures about the site, and for a full shell that stayed there a learned potential proposed more. The lowest form at the site was taken, which needn't be the lowest in the cell. Where hops were searched, it then settled, step by step, into any lower minimum that it reaches with its electrons kept, either over less than 0.2 eV or, if that minimum is no hop away, by a way no higher than its lowest hop. Values are for the settled form unless they say otherwise. H was searched throughout one sphere, of radius 3.5 Å about an O, so its forms lie at different places. At +1 it's a hydroxyl. At −1 it was searched as H⁻ on metal, and separately as a hydroxyl beside two electrons that metals trap within 4.2 Å of the H, and a level takes the lower of those in each method unless it says otherwise. That second search mostly began by drawing two metals together as the O between them made way. It had no learned potential, hops or settling, so how fast its form arises is unknown, and charge 0 wasn't started from it. A hop moves an O or H by over 1.5 Å to another site, or changes what an H is bonded to. It keeps any trapped electrons at every minimum and saddle on its way, and in r²SCAN has a barrier back of at least 0.15 eV. Its barrier is r²SCAN's highest saddle over the start, with no zero-point energy or correction for images. Where it has several, those within 0.1 eV of that one were tested too, and some lower ones, as where its prefactor is large. Its rate adds the waiting time over any of them that lengthens the wait by a quarter or more in some method. An untested one may still be the slowest. A rate is along that one way, and counts no time in any minimum but the start. A hop's end may fall further. A single hop may be undone, so these aren't the activation energies of diffusion. A hop is a site's lowest of its sort in r²SCAN, even where the defect would sooner ionise. A site has no value where none of that sort was converged, and may have none where its search suggests a lower one, so those that have one needn't be typical. Nor has it one in a method in which the hop is shallow, with a filled level at its start or a counted saddle over the conduction edge or within 0.3 eV of it. Two sites of a cell that give the same values, as where they lead to one form, count once. The methods share their sites, so they can agree on a difference that is only the sites' scatter, and the margin is only about one standard error of a difference. Against the RPA at the same structures, 36 barriers of defects with H were on average 12% lower in r²SCAN, and 7 to 8% in HSE06 and DD-PBE0, while HISS's scattered by 12%. For 24 of bare vacancies, the root mean square difference was 5% in HSE06 and DD-PBE0, 10% in r²SCAN and 14% in HISS. Converged again in cells eight times as large, in r²SCAN at the lower cutoff, 61 barriers moved by 0.10 eV (root mean square; 12% of their mean), and most where the defect rearranges the film widely. Nine more had saddles whose filled level lay over r²SCAN's conduction edge or within 0.3 eV of it, and at least four of those ionised. Even with their electrons kept at the defect, the nine fell by 25% on average (17% in HSE06 at those structures), and two by over 75%. We found no measurement of single hops in a film, or of H⁻'s, so only H⁺'s long-range diffusion was tested. For H⁺ in crystalline In₂O₃, HSE06's diffusivity at 450 °C was 6 times the measured one, within our bar of 30 times, but its activation energy was 44% (0.21 eV) too high, which misses our bar of 25%. In amorphous InGaZnO₄, HSE06's diffusivity (a geometric mean of eight cells) was off from four measured ones by a factor of 12 (from the logarithms' root mean square), within the bar of 30, being about 12 times too low at 100 °C and 19 times too high at 400. Its activation energy was 54% (0.44 eV) over the slope through those four, which misses the bar of 25%, and the other methods' were 46 to 68% over. The search was widened after the first comparison, in which HSE06 had a factor of 14 and 61%. The four are from one study, by way of a later paper's figure, of films rich in H whose ratio we took to be 1:1:1, and don't lie on one line: deuterium's slope up to 200 °C is 0.89 eV, and H's from 300 °C is 1.29. In crystalline ZnO, where we set no bar as measured slopes disagree, HSE06's diffusivity at 300 °C was about 85 times two measured ones, which traps may lower. Models of films' anneals and transistors' drift that were built on like calculations have missed their tests against measurements."], "members": [{"member": "In:Ga:Zn = 0:1:1, cooled at 10 K/ps", "note": "Over 29 of 32 sites, with a standard error of about 0.05.", "r²SCAN": 0.65, "HSE06": 0.69, "DD-PBE0": 0.72, "HISS": 0.78, "HSE06, relaxed": 0.69}, {"member": "In:Ga:Zn = 1:1:1, cooled at 10 K/ps", "note": "Over 54 of 64 sites, with a standard error of about 0.03.", "r²SCAN": 0.62, "HSE06": 0.65, "DD-PBE0": 0.67, "HISS": 0.73, "HSE06, relaxed": 0.65}, {"member": "In:Ga:Zn = 2:1:1, cooled at 10 K/ps", "note": "Over 29 of 32 sites, with a standard error of about 0.05.", "r²SCAN": 0.69, "HSE06": 0.71, "DD-PBE0": 0.72, "HISS": 0.77, "HSE06, relaxed": 0.71}, {"member": "In:Ga:Zn = 3:1:1, cooled at 10 K/ps", "note": "Over 29 of 32 sites, with a standard error of about 0.04.", "r²SCAN": 0.61, "HSE06": 0.63, "DD-PBE0": 0.64, "HISS": 0.69, "HSE06, relaxed": 0.63}, {"member": "In:Ga:Zn = 4:1:1, cooled at 10 K/ps", "note": "Over 24 of 28 sites, with a standard error of about 0.05.", "r²SCAN": 0.58, "HSE06": 0.6, "DD-PBE0": 0.61, "HISS": 0.68}, {"member": "In:Ga:Zn = 10:1:1, cooled at 30 K/ps", "note": "Over 21 of 28 sites, with a standard error of about 0.05.", "r²SCAN": 0.68, "HSE06": 0.73, "DD-PBE0": 0.73, "HISS": 0.82, "HSE06, relaxed": 0.72}], "agreement": {"margin": 0.08, "all methods": {"on_each_member's_sign": {"agree": 6, "disagree": 0}, "on_each_pair's_order": {"agree": 2, "disagree": 0, "too_close_to_tell": 13}}, "HSE06 against r²SCAN": {"on_each_member's_sign": {"agree": 6, "disagree": 0}, "on_each_pair's_order": {"agree": 2, "disagree": 0, "too_close_to_tell": 13}, "mean_difference": 0.03, "mean_absolute_difference_as_percent_of_the_mean_size": 4.7, "mean_absolute_difference_in_changes_between_members_as_percent_of_their_mean_size": null}, "DD-PBE0 against r²SCAN": {"on_each_member's_sign": {"agree": 6, "disagree": 0}, "on_each_pair's_order": {"agree": 2, "disagree": 0, "too_close_to_tell": 13}, "mean_difference": 0.0433, "mean_absolute_difference_as_percent_of_the_mean_size": 6.8, "mean_absolute_difference_in_changes_between_members_as_percent_of_their_mean_size": null}, "HISS against r²SCAN": {"on_each_member's_sign": {"agree": 6, "disagree": 0}, "on_each_pair's_order": {"agree": 2, "disagree": 0, "too_close_to_tell": 13}, "mean_difference": 0.107, "mean_absolute_difference_as_percent_of_the_mean_size": 16.7, "mean_absolute_difference_in_changes_between_members_as_percent_of_their_mean_size": null}, "HSE06, relaxed against r²SCAN": {"on_each_member's_sign": {"agree": 5, "disagree": 0}, "on_each_pair's_order": {"agree": 0, "disagree": 0, "too_close_to_tell": 10}, "mean_difference": 0.03, "mean_absolute_difference_as_percent_of_the_mean_size": 4.6, "mean_absolute_difference_in_changes_between_members_as_percent_of_their_mean_size": null}}}, {"quantity": "the mean over sites of log10 of the rate per second of the lowest hop found at charge +1 (the proton moves to another O), at 400 °C", "methods_and_checks": ["Plane-wave PAW DFT, in periodic amorphous cells of about 72 metal atoms that a learned potential quenched and r²SCAN relaxed. r²SCAN found the structures, and the hybrids are single points there. DD-PBE0 has 1/ε∞ of exact exchange, and HISS is a double range-separated hybrid. \"HSE06, relaxed\" is no single point, but has each structure converged again in HSE06. At each charge DFT relaxed starting structures about the site, and for a full shell that stayed there a learned potential proposed more. The lowest form at the site was taken, which needn't be the lowest in the cell. Where hops were searched, it then settled, step by step, into any lower minimum that it reaches with its electrons kept, either over less than 0.2 eV or, if that minimum is no hop away, by a way no higher than its lowest hop. Values are for the settled form unless they say otherwise. H was searched throughout one sphere, of radius 3.5 Å about an O, so its forms lie at different places. At +1 it's a hydroxyl. At −1 it was searched as H⁻ on metal, and separately as a hydroxyl beside two electrons that metals trap within 4.2 Å of the H, and a level takes the lower of those in each method unless it says otherwise. That second search mostly began by drawing two metals together as the O between them made way. It had no learned potential, hops or settling, so how fast its form arises is unknown, and charge 0 wasn't started from it. A hop moves an O or H by over 1.5 Å to another site, or changes what an H is bonded to. It keeps any trapped electrons at every minimum and saddle on its way, and in r²SCAN has a barrier back of at least 0.15 eV. Its barrier is r²SCAN's highest saddle over the start, with no zero-point energy or correction for images. Where it has several, those within 0.1 eV of that one were tested too, and some lower ones, as where its prefactor is large. Its rate adds the waiting time over any of them that lengthens the wait by a quarter or more in some method. An untested one may still be the slowest. A rate is along that one way, and counts no time in any minimum but the start. A hop's end may fall further. A single hop may be undone, so these aren't the activation energies of diffusion. A hop is a site's lowest of its sort in r²SCAN, even where the defect would sooner ionise. A site has no value where none of that sort was converged, and may have none where its search suggests a lower one, so those that have one needn't be typical. Nor has it one in a method in which the hop is shallow, with a filled level at its start or a counted saddle over the conduction edge or within 0.3 eV of it. Rates are from harmonic transition-state theory with quantum modes and no thermal expansion, times Skodje and Truhlar's tunnelling factor for a parabolic barrier. A prefactor is one saddle's rate divided by exp(−barrier/kT), so it includes the zero-point energy, which the barrier leaves out. Every method's rate has r²SCAN's prefactor, in which any other mode within 15 cm⁻¹ of zero counts as 15. Two sites of a cell that give the same values, as where they lead to one form, count once. The methods share their sites, so they can agree on a difference that is only the sites' scatter, and the margin is only about one standard error of a difference. Against the RPA at the same structures, 36 barriers of defects with H were on average 12% lower in r²SCAN, and 7 to 8% in HSE06 and DD-PBE0, while HISS's scattered by 12%. For 24 of bare vacancies, the root mean square difference was 5% in HSE06 and DD-PBE0, 10% in r²SCAN and 14% in HISS. Converged again in cells eight times as large, in r²SCAN at the lower cutoff, 61 barriers moved by 0.10 eV (root mean square; 12% of their mean), and most where the defect rearranges the film widely. Nine more had saddles whose filled level lay over r²SCAN's conduction edge or within 0.3 eV of it, and at least four of those ionised. Even with their electrons kept at the defect, the nine fell by 25% on average (17% in HSE06 at those structures), and two by over 75%. We found no measurement of single hops in a film, or of H⁻'s, so only H⁺'s long-range diffusion was tested. For H⁺ in crystalline In₂O₃, HSE06's diffusivity at 450 °C was 6 times the measured one, within our bar of 30 times, but its activation energy was 44% (0.21 eV) too high, which misses our bar of 25%. In amorphous InGaZnO₄, HSE06's diffusivity (a geometric mean of eight cells) was off from four measured ones by a factor of 12 (from the logarithms' root mean square), within the bar of 30, being about 12 times too low at 100 °C and 19 times too high at 400. Its activation energy was 54% (0.44 eV) over the slope through those four, which misses the bar of 25%, and the other methods' were 46 to 68% over. The search was widened after the first comparison, in which HSE06 had a factor of 14 and 61%. The four are from one study, by way of a later paper's figure, of films rich in H whose ratio we took to be 1:1:1, and don't lie on one line: deuterium's slope up to 200 °C is 0.89 eV, and H's from 300 °C is 1.29. In crystalline ZnO, where we set no bar as measured slopes disagree, HSE06's diffusivity at 300 °C was about 85 times two measured ones, which traps may lower. Models of films' anneals and transistors' drift that were built on like calculations have missed their tests against measurements."], "members": [{"member": "In:Ga:Zn = 0:1:1, cooled at 10 K/ps", "note": "Over 28 of 32 sites, with a standard error of about 0.38.", "r²SCAN": 8.4, "HSE06": 8.1, "DD-PBE0": 7.9, "HISS": 7.5, "HSE06, relaxed": 8.1}, {"member": "In:Ga:Zn = 1:1:1, cooled at 10 K/ps", "note": "Over 54 of 64 sites, with a standard error of about 0.24. At 1 of the 64 sites the hop is too fast for the theory in some method, and the mean takes its formula's rate all the same, up to kT/h.", "r²SCAN": 8.8, "HSE06": 8.6, "DD-PBE0": 8.5, "HISS": 8.0, "HSE06, relaxed": 8.6}, {"member": "In:Ga:Zn = 2:1:1, cooled at 10 K/ps", "note": "Over 29 of 32 sites, with a standard error of about 0.42.", "r²SCAN": 8.3, "HSE06": 8.2, "DD-PBE0": 8.1, "HISS": 7.7, "HSE06, relaxed": 8.2}, {"member": "In:Ga:Zn = 3:1:1, cooled at 10 K/ps", "note": "Over 29 of 32 sites, with a standard error of about 0.36.", "r²SCAN": 9.0, "HSE06": 8.8, "DD-PBE0": 8.8, "HISS": 8.3, "HSE06, relaxed": 8.8}, {"member": "In:Ga:Zn = 4:1:1, cooled at 10 K/ps", "note": "Over 23 of 28 sites, with a standard error of about 0.34.", "r²SCAN": 9.4, "HSE06": 9.3, "DD-PBE0": 9.2, "HISS": 8.7}, {"member": "In:Ga:Zn = 10:1:1, cooled at 30 K/ps", "note": "Over 20 of 28 sites, with a standard error of about 0.39.", "r²SCAN": 8.8, "HSE06": 8.5, "DD-PBE0": 8.5, "HISS": 7.8, "HSE06, relaxed": 8.6}], "agreement": {"margin": 0.59, "all methods": {"on_each_member's_sign": {"agree": 6, "disagree": 0}, "on_each_pair's_order": {"agree": 6, "disagree": 0, "too_close_to_tell": 9}}, "HSE06 against r²SCAN": {"on_each_member's_sign": {"agree": 6, "disagree": 0}, "on_each_pair's_order": {"agree": 6, "disagree": 0, "too_close_to_tell": 9}, "mean_difference": -0.2, "mean_absolute_difference_as_percent_of_the_mean_size": 2.3, "mean_absolute_difference_in_changes_between_members_as_percent_of_their_mean_size": null}, "DD-PBE0 against r²SCAN": {"on_each_member's_sign": {"agree": 6, "disagree": 0}, "on_each_pair's_order": {"agree": 6, "disagree": 0, "too_close_to_tell": 9}, "mean_difference": -0.283, "mean_absolute_difference_as_percent_of_the_mean_size": 3.2, "mean_absolute_difference_in_changes_between_members_as_percent_of_their_mean_size": null}, "HISS against r²SCAN": {"on_each_member's_sign": {"agree": 6, "disagree": 0}, "on_each_pair's_order": {"agree": 6, "disagree": 0, "too_close_to_tell": 9}, "mean_difference": -0.783, "mean_absolute_difference_as_percent_of_the_mean_size": 8.9, "mean_absolute_difference_in_changes_between_members_as_percent_of_their_mean_size": null}, "HSE06, relaxed against r²SCAN": {"on_each_member's_sign": {"agree": 5, "disagree": 0}, "on_each_pair's_order": {"agree": 2, "disagree": 0, "too_close_to_tell": 8}, "mean_difference": -0.2, "mean_absolute_difference_as_percent_of_the_mean_size": 2.3, "mean_absolute_difference_in_changes_between_members_as_percent_of_their_mean_size": null}}}, {"quantity": "the mean over sites of the barrier of the lowest hop found at charge −1 (H moves among the metals), in eV", "methods_and_checks": ["Plane-wave PAW DFT, in periodic amorphous cells of about 72 metal atoms that a learned potential quenched and r²SCAN relaxed. r²SCAN found the structures, and the hybrids are single points there. DD-PBE0 has 1/ε∞ of exact exchange, and HISS is a double range-separated hybrid. \"HSE06, relaxed\" is no single point, but has each structure converged again in HSE06. At each charge DFT relaxed starting structures about the site, and for a full shell that stayed there a learned potential proposed more. The lowest form at the site was taken, which needn't be the lowest in the cell. Where hops were searched, it then settled, step by step, into any lower minimum that it reaches with its electrons kept, either over less than 0.2 eV or, if that minimum is no hop away, by a way no higher than its lowest hop. Values are for the settled form unless they say otherwise. H was searched throughout one sphere, of radius 3.5 Å about an O, so its forms lie at different places. At +1 it's a hydroxyl. At −1 it was searched as H⁻ on metal, and separately as a hydroxyl beside two electrons that metals trap within 4.2 Å of the H, and a level takes the lower of those in each method unless it says otherwise. That second search mostly began by drawing two metals together as the O between them made way. It had no learned potential, hops or settling, so how fast its form arises is unknown, and charge 0 wasn't started from it. A hop moves an O or H by over 1.5 Å to another site, or changes what an H is bonded to. It keeps any trapped electrons at every minimum and saddle on its way, and in r²SCAN has a barrier back of at least 0.15 eV. Its barrier is r²SCAN's highest saddle over the start, with no zero-point energy or correction for images. Where it has several, those within 0.1 eV of that one were tested too, and some lower ones, as where its prefactor is large. Its rate adds the waiting time over any of them that lengthens the wait by a quarter or more in some method. An untested one may still be the slowest. A rate is along that one way, and counts no time in any minimum but the start. A hop's end may fall further. A single hop may be undone, so these aren't the activation energies of diffusion. A hop is a site's lowest of its sort in r²SCAN, even where the defect would sooner ionise. A site has no value where none of that sort was converged, and may have none where its search suggests a lower one, so those that have one needn't be typical. Nor has it one in a method in which the hop is shallow, with a filled level at its start or a counted saddle over the conduction edge or within 0.3 eV of it. Two sites of a cell that give the same values, as where they lead to one form, count once. The methods share their sites, so they can agree on a difference that is only the sites' scatter, and the margin is only about one standard error of a difference. Against the RPA at the same structures, 36 barriers of defects with H were on average 12% lower in r²SCAN, and 7 to 8% in HSE06 and DD-PBE0, while HISS's scattered by 12%. For 24 of bare vacancies, the root mean square difference was 5% in HSE06 and DD-PBE0, 10% in r²SCAN and 14% in HISS. Converged again in cells eight times as large, in r²SCAN at the lower cutoff, 61 barriers moved by 0.10 eV (root mean square; 12% of their mean), and most where the defect rearranges the film widely. Nine more had saddles whose filled level lay over r²SCAN's conduction edge or within 0.3 eV of it, and at least four of those ionised. Even with their electrons kept at the defect, the nine fell by 25% on average (17% in HSE06 at those structures), and two by over 75%. We found no measurement of single hops in a film, or of H⁻'s, so only H⁺'s long-range diffusion was tested. For H⁺ in crystalline In₂O₃, HSE06's diffusivity at 450 °C was 6 times the measured one, within our bar of 30 times, but its activation energy was 44% (0.21 eV) too high, which misses our bar of 25%. In amorphous InGaZnO₄, HSE06's diffusivity (a geometric mean of eight cells) was off from four measured ones by a factor of 12 (from the logarithms' root mean square), within the bar of 30, being about 12 times too low at 100 °C and 19 times too high at 400. Its activation energy was 54% (0.44 eV) over the slope through those four, which misses the bar of 25%, and the other methods' were 46 to 68% over. The search was widened after the first comparison, in which HSE06 had a factor of 14 and 61%. The four are from one study, by way of a later paper's figure, of films rich in H whose ratio we took to be 1:1:1, and don't lie on one line: deuterium's slope up to 200 °C is 0.89 eV, and H's from 300 °C is 1.29. In crystalline ZnO, where we set no bar as measured slopes disagree, HSE06's diffusivity at 300 °C was about 85 times two measured ones, which traps may lower. Models of films' anneals and transistors' drift that were built on like calculations have missed their tests against measurements."], "members": [{"member": "In:Ga:Zn = 0:1:1, cooled at 10 K/ps", "note": "Over 31 of 32 sites, with a standard error of about 0.08. In r²SCAN the defect would probably ionise first at 1 of them.", "r²SCAN": 0.79, "HSE06": 0.81, "DD-PBE0": 0.82, "HISS": 0.86, "HSE06, relaxed": 0.81}, {"member": "In:Ga:Zn = 1:1:1, cooled at 10 K/ps", "note": "Over 51 of 64 sites, with a standard error of about 0.05. In r²SCAN the defect would probably ionise first at 7 of them.", "r²SCAN": 0.78, "HSE06": 0.8, "DD-PBE0": 0.81, "HISS": 0.86, "HSE06, relaxed": 0.8}, {"member": "In:Ga:Zn = 2:1:1, cooled at 10 K/ps", "note": "Over 28 of 32 sites, with a standard error of about 0.06. In r²SCAN the defect would probably ionise first at 5 of them.", "r²SCAN": 0.77, "HSE06": 0.79, "DD-PBE0": 0.79, "HISS": 0.86, "HSE06, relaxed": 0.79}, {"member": "In:Ga:Zn = 3:1:1, cooled at 10 K/ps", "note": "Over 26 of 32 sites, with a standard error of about 0.06. In r²SCAN the defect would probably ionise first at 8 of them.", "r²SCAN": 0.73, "HSE06": 0.76, "DD-PBE0": 0.76, "HISS": 0.84, "HSE06, relaxed": 0.76}, {"member": "In:Ga:Zn = 4:1:1, cooled at 10 K/ps", "note": "Over 18 of 28 sites, with a standard error of about 0.09. In r²SCAN the defect would probably ionise first at 7 of them.", "r²SCAN": 0.84, "HSE06": 0.88, "DD-PBE0": 0.88, "HISS": 0.98, "HSE06, relaxed": 0.87}, {"member": "In:Ga:Zn = 10:1:1, cooled at 30 K/ps", "note": "Over 16 of 28 sites, with a standard error of about 0.11. In r²SCAN the defect would probably ionise first at 8 of them.", "r²SCAN": 0.84, "HSE06": 0.88, "DD-PBE0": 0.88, "HISS": 0.97, "HSE06, relaxed": 0.88}], "agreement": {"margin": 0.15, "all methods": {"on_each_member's_sign": {"agree": 6, "disagree": 0}, "on_each_pair's_order": {"agree": 0, "disagree": 0, "too_close_to_tell": 15}}, "HSE06 against r²SCAN": {"on_each_member's_sign": {"agree": 6, "disagree": 0}, "on_each_pair's_order": {"agree": 0, "disagree": 0, "too_close_to_tell": 15}, "mean_difference": 0.0283, "mean_absolute_difference_as_percent_of_the_mean_size": 3.6, "mean_absolute_difference_in_changes_between_members_as_percent_of_their_mean_size": null}, "DD-PBE0 against r²SCAN": {"on_each_member's_sign": {"agree": 6, "disagree": 0}, "on_each_pair's_order": {"agree": 0, "disagree": 0, "too_close_to_tell": 15}, "mean_difference": 0.0317, "mean_absolute_difference_as_percent_of_the_mean_size": 4.0, "mean_absolute_difference_in_changes_between_members_as_percent_of_their_mean_size": null}, "HISS against r²SCAN": {"on_each_member's_sign": {"agree": 6, "disagree": 0}, "on_each_pair's_order": {"agree": 0, "disagree": 0, "too_close_to_tell": 15}, "mean_difference": 0.103, "mean_absolute_difference_as_percent_of_the_mean_size": 13.1, "mean_absolute_difference_in_changes_between_members_as_percent_of_their_mean_size": null}, "HSE06, relaxed against r²SCAN": {"on_each_member's_sign": {"agree": 6, "disagree": 0}, "on_each_pair's_order": {"agree": 0, "disagree": 0, "too_close_to_tell": 15}, "mean_difference": 0.0267, "mean_absolute_difference_as_percent_of_the_mean_size": 3.4, "mean_absolute_difference_in_changes_between_members_as_percent_of_their_mean_size": null}}}, {"quantity": "the mean over sites of log10 of the rate per second of the lowest hop found at charge −1 (H moves among the metals), at 400 °C", "methods_and_checks": ["Plane-wave PAW DFT, in periodic amorphous cells of about 72 metal atoms that a learned potential quenched and r²SCAN relaxed. r²SCAN found the structures, and the hybrids are single points there. DD-PBE0 has 1/ε∞ of exact exchange, and HISS is a double range-separated hybrid. \"HSE06, relaxed\" is no single point, but has each structure converged again in HSE06. At each charge DFT relaxed starting structures about the site, and for a full shell that stayed there a learned potential proposed more. The lowest form at the site was taken, which needn't be the lowest in the cell. Where hops were searched, it then settled, step by step, into any lower minimum that it reaches with its electrons kept, either over less than 0.2 eV or, if that minimum is no hop away, by a way no higher than its lowest hop. Values are for the settled form unless they say otherwise. H was searched throughout one sphere, of radius 3.5 Å about an O, so its forms lie at different places. At +1 it's a hydroxyl. At −1 it was searched as H⁻ on metal, and separately as a hydroxyl beside two electrons that metals trap within 4.2 Å of the H, and a level takes the lower of those in each method unless it says otherwise. That second search mostly began by drawing two metals together as the O between them made way. It had no learned potential, hops or settling, so how fast its form arises is unknown, and charge 0 wasn't started from it. A hop moves an O or H by over 1.5 Å to another site, or changes what an H is bonded to. It keeps any trapped electrons at every minimum and saddle on its way, and in r²SCAN has a barrier back of at least 0.15 eV. Its barrier is r²SCAN's highest saddle over the start, with no zero-point energy or correction for images. Where it has several, those within 0.1 eV of that one were tested too, and some lower ones, as where its prefactor is large. Its rate adds the waiting time over any of them that lengthens the wait by a quarter or more in some method. An untested one may still be the slowest. A rate is along that one way, and counts no time in any minimum but the start. A hop's end may fall further. A single hop may be undone, so these aren't the activation energies of diffusion. A hop is a site's lowest of its sort in r²SCAN, even where the defect would sooner ionise. A site has no value where none of that sort was converged, and may have none where its search suggests a lower one, so those that have one needn't be typical. Nor has it one in a method in which the hop is shallow, with a filled level at its start or a counted saddle over the conduction edge or within 0.3 eV of it. Rates are from harmonic transition-state theory with quantum modes and no thermal expansion, times Skodje and Truhlar's tunnelling factor for a parabolic barrier. A prefactor is one saddle's rate divided by exp(−barrier/kT), so it includes the zero-point energy, which the barrier leaves out. Every method's rate has r²SCAN's prefactor, in which any other mode within 15 cm⁻¹ of zero counts as 15. Two sites of a cell that give the same values, as where they lead to one form, count once. The methods share their sites, so they can agree on a difference that is only the sites' scatter, and the margin is only about one standard error of a difference. Against the RPA at the same structures, 36 barriers of defects with H were on average 12% lower in r²SCAN, and 7 to 8% in HSE06 and DD-PBE0, while HISS's scattered by 12%. For 24 of bare vacancies, the root mean square difference was 5% in HSE06 and DD-PBE0, 10% in r²SCAN and 14% in HISS. Converged again in cells eight times as large, in r²SCAN at the lower cutoff, 61 barriers moved by 0.10 eV (root mean square; 12% of their mean), and most where the defect rearranges the film widely. Nine more had saddles whose filled level lay over r²SCAN's conduction edge or within 0.3 eV of it, and at least four of those ionised. Even with their electrons kept at the defect, the nine fell by 25% on average (17% in HSE06 at those structures), and two by over 75%. We found no measurement of single hops in a film, or of H⁻'s, so only H⁺'s long-range diffusion was tested. For H⁺ in crystalline In₂O₃, HSE06's diffusivity at 450 °C was 6 times the measured one, within our bar of 30 times, but its activation energy was 44% (0.21 eV) too high, which misses our bar of 25%. In amorphous InGaZnO₄, HSE06's diffusivity (a geometric mean of eight cells) was off from four measured ones by a factor of 12 (from the logarithms' root mean square), within the bar of 30, being about 12 times too low at 100 °C and 19 times too high at 400. Its activation energy was 54% (0.44 eV) over the slope through those four, which misses the bar of 25%, and the other methods' were 46 to 68% over. The search was widened after the first comparison, in which HSE06 had a factor of 14 and 61%. The four are from one study, by way of a later paper's figure, of films rich in H whose ratio we took to be 1:1:1, and don't lie on one line: deuterium's slope up to 200 °C is 0.89 eV, and H's from 300 °C is 1.29. In crystalline ZnO, where we set no bar as measured slopes disagree, HSE06's diffusivity at 300 °C was about 85 times two measured ones, which traps may lower. Models of films' anneals and transistors' drift that were built on like calculations have missed their tests against measurements."], "members": [{"member": "In:Ga:Zn = 0:1:1, cooled at 10 K/ps", "note": "Over 31 of 32 sites, with a standard error of about 0.55. In r²SCAN the defect would probably ionise first at 1 of them.", "r²SCAN": 7.3, "HSE06": 7.1, "DD-PBE0": 7.0, "HISS": 6.7, "HSE06, relaxed": 7.1}, {"member": "In:Ga:Zn = 1:1:1, cooled at 10 K/ps", "note": "Over 51 of 64 sites, with a standard error of about 0.33. In r²SCAN the defect would probably ionise first at 7 of them.", "r²SCAN": 7.4, "HSE06": 7.2, "DD-PBE0": 7.2, "HISS": 6.7, "HSE06, relaxed": 7.2}, {"member": "In:Ga:Zn = 2:1:1, cooled at 10 K/ps", "note": "Over 28 of 32 sites, with a standard error of about 0.42. In r²SCAN the defect would probably ionise first at 5 of them.", "r²SCAN": 7.4, "HSE06": 7.3, "DD-PBE0": 7.3, "HISS": 6.7, "HSE06, relaxed": 7.3}, {"member": "In:Ga:Zn = 3:1:1, cooled at 10 K/ps", "note": "Over 25 of 32 sites, with a standard error of about 0.45. In r²SCAN the defect would probably ionise first at 8 of them. At 1 of the 32 sites the hop is too fast for the theory in some method, and the mean takes its formula's rate all the same, up to kT/h.", "r²SCAN": 7.7, "HSE06": 7.5, "DD-PBE0": 7.4, "HISS": 6.8, "HSE06, relaxed": 7.4}, {"member": "In:Ga:Zn = 4:1:1, cooled at 10 K/ps", "note": "Over 18 of 28 sites, with a standard error of about 0.66. In r²SCAN the defect would probably ionise first at 7 of them.", "r²SCAN": 6.9, "HSE06": 6.7, "DD-PBE0": 6.7, "HISS": 5.9, "HSE06, relaxed": 6.7}, {"member": "In:Ga:Zn = 10:1:1, cooled at 30 K/ps", "note": "Over 16 of 28 sites, with a standard error of about 0.81. In r²SCAN the defect would probably ionise first at 8 of them.", "r²SCAN": 7.0, "HSE06": 6.7, "DD-PBE0": 6.6, "HISS": 6.0, "HSE06, relaxed": 6.6}], "agreement": {"margin": 1.15, "all methods": {"on_each_member's_sign": {"agree": 6, "disagree": 0}, "on_each_pair's_order": {"agree": 0, "disagree": 0, "too_close_to_tell": 15}}, "HSE06 against r²SCAN": {"on_each_member's_sign": {"agree": 6, "disagree": 0}, "on_each_pair's_order": {"agree": 0, "disagree": 0, "too_close_to_tell": 15}, "mean_difference": -0.2, "mean_absolute_difference_as_percent_of_the_mean_size": 2.7, "mean_absolute_difference_in_changes_between_members_as_percent_of_their_mean_size": null}, "DD-PBE0 against r²SCAN": {"on_each_member's_sign": {"agree": 6, "disagree": 0}, "on_each_pair's_order": {"agree": 0, "disagree": 0, "too_close_to_tell": 15}, "mean_difference": -0.25, "mean_absolute_difference_as_percent_of_the_mean_size": 3.4, "mean_absolute_difference_in_changes_between_members_as_percent_of_their_mean_size": null}, "HISS against r²SCAN": {"on_each_member's_sign": {"agree": 6, "disagree": 0}, "on_each_pair's_order": {"agree": 0, "disagree": 0, "too_close_to_tell": 15}, "mean_difference": -0.817, "mean_absolute_difference_as_percent_of_the_mean_size": 11.2, "mean_absolute_difference_in_changes_between_members_as_percent_of_their_mean_size": null}, "HSE06, relaxed against r²SCAN": {"on_each_member's_sign": {"agree": 6, "disagree": 0}, "on_each_pair's_order": {"agree": 0, "disagree": 0, "too_close_to_tell": 15}, "mean_difference": -0.233, "mean_absolute_difference_as_percent_of_the_mean_size": 3.2, "mean_absolute_difference_in_changes_between_members_as_percent_of_their_mean_size": null}}}, {"quantity": "the mean over sites of the barrier of the lowest hop found at charge −1 (from H on metal to a hydroxyl), in eV", "methods_and_checks": ["Plane-wave PAW DFT, in periodic amorphous cells of about 72 metal atoms that a learned potential quenched and r²SCAN relaxed. r²SCAN found the structures, and the hybrids are single points there. DD-PBE0 has 1/ε∞ of exact exchange, and HISS is a double range-separated hybrid. \"HSE06, relaxed\" is no single point, but has each structure converged again in HSE06. At each charge DFT relaxed starting structures about the site, and for a full shell that stayed there a learned potential proposed more. The lowest form at the site was taken, which needn't be the lowest in the cell. Where hops were searched, it then settled, step by step, into any lower minimum that it reaches with its electrons kept, either over less than 0.2 eV or, if that minimum is no hop away, by a way no higher than its lowest hop. Values are for the settled form unless they say otherwise. H was searched throughout one sphere, of radius 3.5 Å about an O, so its forms lie at different places. At +1 it's a hydroxyl. At −1 it was searched as H⁻ on metal, and separately as a hydroxyl beside two electrons that metals trap within 4.2 Å of the H, and a level takes the lower of those in each method unless it says otherwise. That second search mostly began by drawing two metals together as the O between them made way. It had no learned potential, hops or settling, so how fast its form arises is unknown, and charge 0 wasn't started from it. A hop moves an O or H by over 1.5 Å to another site, or changes what an H is bonded to. It keeps any trapped electrons at every minimum and saddle on its way, and in r²SCAN has a barrier back of at least 0.15 eV. Its barrier is r²SCAN's highest saddle over the start, with no zero-point energy or correction for images. Where it has several, those within 0.1 eV of that one were tested too, and some lower ones, as where its prefactor is large. Its rate adds the waiting time over any of them that lengthens the wait by a quarter or more in some method. An untested one may still be the slowest. A rate is along that one way, and counts no time in any minimum but the start. A hop's end may fall further. A single hop may be undone, so these aren't the activation energies of diffusion. A hop is a site's lowest of its sort in r²SCAN, even where the defect would sooner ionise. A site has no value where none of that sort was converged, and may have none where its search suggests a lower one, so those that have one needn't be typical. Nor has it one in a method in which the hop is shallow, with a filled level at its start or a counted saddle over the conduction edge or within 0.3 eV of it. Two sites of a cell that give the same values, as where they lead to one form, count once. The methods share their sites, so they can agree on a difference that is only the sites' scatter, and the margin is only about one standard error of a difference. Against the RPA at the same structures, 36 barriers of defects with H were on average 12% lower in r²SCAN, and 7 to 8% in HSE06 and DD-PBE0, while HISS's scattered by 12%. For 24 of bare vacancies, the root mean square difference was 5% in HSE06 and DD-PBE0, 10% in r²SCAN and 14% in HISS. Converged again in cells eight times as large, in r²SCAN at the lower cutoff, 61 barriers moved by 0.10 eV (root mean square; 12% of their mean), and most where the defect rearranges the film widely. Nine more had saddles whose filled level lay over r²SCAN's conduction edge or within 0.3 eV of it, and at least four of those ionised. Even with their electrons kept at the defect, the nine fell by 25% on average (17% in HSE06 at those structures), and two by over 75%. We found no measurement of single hops in a film, or of H⁻'s, so only H⁺'s long-range diffusion was tested. For H⁺ in crystalline In₂O₃, HSE06's diffusivity at 450 °C was 6 times the measured one, within our bar of 30 times, but its activation energy was 44% (0.21 eV) too high, which misses our bar of 25%. In amorphous InGaZnO₄, HSE06's diffusivity (a geometric mean of eight cells) was off from four measured ones by a factor of 12 (from the logarithms' root mean square), within the bar of 30, being about 12 times too low at 100 °C and 19 times too high at 400. Its activation energy was 54% (0.44 eV) over the slope through those four, which misses the bar of 25%, and the other methods' were 46 to 68% over. The search was widened after the first comparison, in which HSE06 had a factor of 14 and 61%. The four are from one study, by way of a later paper's figure, of films rich in H whose ratio we took to be 1:1:1, and don't lie on one line: deuterium's slope up to 200 °C is 0.89 eV, and H's from 300 °C is 1.29. In crystalline ZnO, where we set no bar as measured slopes disagree, HSE06's diffusivity at 300 °C was about 85 times two measured ones, which traps may lower. Models of films' anneals and transistors' drift that were built on like calculations have missed their tests against measurements."], "members": [{"member": "In:Ga:Zn = 0:1:1, cooled at 10 K/ps", "note": "Over 17 of 32 sites, with a standard error of about 0.09. In r²SCAN the defect would probably ionise first at 1 of them, and the hop is shallow at 7 of them, where a larger cell would probably lower its barrier.", "HSE06": 1.42, "DD-PBE0": 1.51, "HISS": 1.67, "HSE06, relaxed": 1.42}, {"member": "In:Ga:Zn = 1:1:1, cooled at 10 K/ps", "note": "Over 21 of 64 sites, with a standard error of about 0.10. In r²SCAN the defect would probably ionise first at 3 of them, and the hop is shallow at 12 of them, where a larger cell would probably lower its barrier.", "HSE06": 1.22, "DD-PBE0": 1.26, "HISS": 1.39, "HSE06, relaxed": 1.22}, {"member": "In:Ga:Zn = 2:1:1, cooled at 10 K/ps", "note": "Over 8 of 32 sites, with a standard error of about 0.12. In r²SCAN the defect would probably ionise first at 1 of them, and the hop is shallow at 6 of them, where a larger cell would probably lower its barrier.", "HSE06": 1.15, "DD-PBE0": 1.18, "HISS": 1.35, "HSE06, relaxed": 1.15}, {"member": "In:Ga:Zn = 3:1:1, cooled at 10 K/ps", "note": "Over 6 of 32 sites, with a standard error of about 0.12. In r²SCAN the hop is shallow at 4 of them, where a larger cell would probably lower its barrier.", "HSE06": 0.77, "DD-PBE0": 0.79, "HISS": 0.92, "HSE06, relaxed": 0.77}, {"member": "In:Ga:Zn = 4:1:1, cooled at 10 K/ps", "note": "Over 5 of 28 sites, with a standard error of about 0.24. In r²SCAN the defect would probably ionise first at 3 of them, and the hop is shallow at 5 of them, where a larger cell would probably lower its barrier.", "HSE06": 1.23, "DD-PBE0": 1.24, "HISS": 1.38, "HSE06, relaxed": 1.22}], "agreement": {"margin": 0.34, "all methods": {"on_each_member's_sign": {"agree": 5, "disagree": 0}, "on_each_pair's_order": {"agree": 4, "disagree": 0, "too_close_to_tell": 6}}, "DD-PBE0 against HSE06": {"on_each_member's_sign": {"agree": 5, "disagree": 0}, "on_each_pair's_order": {"agree": 4, "disagree": 0, "too_close_to_tell": 6}, "mean_difference": 0.038, "mean_absolute_difference_as_percent_of_the_mean_size": 3.3, "mean_absolute_difference_in_changes_between_members_as_percent_of_their_mean_size": null}, "HISS against HSE06": {"on_each_member's_sign": {"agree": 5, "disagree": 0}, "on_each_pair's_order": {"agree": 4, "disagree": 0, "too_close_to_tell": 6}, "mean_difference": 0.184, "mean_absolute_difference_as_percent_of_the_mean_size": 15.9, "mean_absolute_difference_in_changes_between_members_as_percent_of_their_mean_size": null}, "HSE06, relaxed against HSE06": {"on_each_member's_sign": {"agree": 5, "disagree": 0}, "on_each_pair's_order": {"agree": 4, "disagree": 0, "too_close_to_tell": 6}, "mean_difference": -0.002, "mean_absolute_difference_as_percent_of_the_mean_size": 0.2, "mean_absolute_difference_in_changes_between_members_as_percent_of_their_mean_size": null}}}, {"quantity": "the mean over sites of log10 of the rate per second of the lowest hop found at charge −1 (from H on metal to a hydroxyl), at 400 °C", "methods_and_checks": ["Plane-wave PAW DFT, in periodic amorphous cells of about 72 metal atoms that a learned potential quenched and r²SCAN relaxed. r²SCAN found the structures, and the hybrids are single points there. DD-PBE0 has 1/ε∞ of exact exchange, and HISS is a double range-separated hybrid. \"HSE06, relaxed\" is no single point, but has each structure converged again in HSE06. At each charge DFT relaxed starting structures about the site, and for a full shell that stayed there a learned potential proposed more. The lowest form at the site was taken, which needn't be the lowest in the cell. Where hops were searched, it then settled, step by step, into any lower minimum that it reaches with its electrons kept, either over less than 0.2 eV or, if that minimum is no hop away, by a way no higher than its lowest hop. Values are for the settled form unless they say otherwise. H was searched throughout one sphere, of radius 3.5 Å about an O, so its forms lie at different places. At +1 it's a hydroxyl. At −1 it was searched as H⁻ on metal, and separately as a hydroxyl beside two electrons that metals trap within 4.2 Å of the H, and a level takes the lower of those in each method unless it says otherwise. That second search mostly began by drawing two metals together as the O between them made way. It had no learned potential, hops or settling, so how fast its form arises is unknown, and charge 0 wasn't started from it. A hop moves an O or H by over 1.5 Å to another site, or changes what an H is bonded to. It keeps any trapped electrons at every minimum and saddle on its way, and in r²SCAN has a barrier back of at least 0.15 eV. Its barrier is r²SCAN's highest saddle over the start, with no zero-point energy or correction for images. Where it has several, those within 0.1 eV of that one were tested too, and some lower ones, as where its prefactor is large. Its rate adds the waiting time over any of them that lengthens the wait by a quarter or more in some method. An untested one may still be the slowest. A rate is along that one way, and counts no time in any minimum but the start. A hop's end may fall further. A single hop may be undone, so these aren't the activation energies of diffusion. A hop is a site's lowest of its sort in r²SCAN, even where the defect would sooner ionise. A site has no value where none of that sort was converged, and may have none where its search suggests a lower one, so those that have one needn't be typical. Nor has it one in a method in which the hop is shallow, with a filled level at its start or a counted saddle over the conduction edge or within 0.3 eV of it. Rates are from harmonic transition-state theory with quantum modes and no thermal expansion, times Skodje and Truhlar's tunnelling factor for a parabolic barrier. A prefactor is one saddle's rate divided by exp(−barrier/kT), so it includes the zero-point energy, which the barrier leaves out. Every method's rate has r²SCAN's prefactor, in which any other mode within 15 cm⁻¹ of zero counts as 15. Two sites of a cell that give the same values, as where they lead to one form, count once. The methods share their sites, so they can agree on a difference that is only the sites' scatter, and the margin is only about one standard error of a difference. Against the RPA at the same structures, 36 barriers of defects with H were on average 12% lower in r²SCAN, and 7 to 8% in HSE06 and DD-PBE0, while HISS's scattered by 12%. For 24 of bare vacancies, the root mean square difference was 5% in HSE06 and DD-PBE0, 10% in r²SCAN and 14% in HISS. Converged again in cells eight times as large, in r²SCAN at the lower cutoff, 61 barriers moved by 0.10 eV (root mean square; 12% of their mean), and most where the defect rearranges the film widely. Nine more had saddles whose filled level lay over r²SCAN's conduction edge or within 0.3 eV of it, and at least four of those ionised. Even with their electrons kept at the defect, the nine fell by 25% on average (17% in HSE06 at those structures), and two by over 75%. We found no measurement of single hops in a film, or of H⁻'s, so only H⁺'s long-range diffusion was tested. For H⁺ in crystalline In₂O₃, HSE06's diffusivity at 450 °C was 6 times the measured one, within our bar of 30 times, but its activation energy was 44% (0.21 eV) too high, which misses our bar of 25%. In amorphous InGaZnO₄, HSE06's diffusivity (a geometric mean of eight cells) was off from four measured ones by a factor of 12 (from the logarithms' root mean square), within the bar of 30, being about 12 times too low at 100 °C and 19 times too high at 400. Its activation energy was 54% (0.44 eV) over the slope through those four, which misses the bar of 25%, and the other methods' were 46 to 68% over. The search was widened after the first comparison, in which HSE06 had a factor of 14 and 61%. The four are from one study, by way of a later paper's figure, of films rich in H whose ratio we took to be 1:1:1, and don't lie on one line: deuterium's slope up to 200 °C is 0.89 eV, and H's from 300 °C is 1.29. In crystalline ZnO, where we set no bar as measured slopes disagree, HSE06's diffusivity at 300 °C was about 85 times two measured ones, which traps may lower. Models of films' anneals and transistors' drift that were built on like calculations have missed their tests against measurements."], "members": [{"member": "In:Ga:Zn = 0:1:1, cooled at 10 K/ps", "note": "Over 17 of 32 sites, with a standard error of about 0.55. In r²SCAN the defect would probably ionise first at 1 of them, and the hop is shallow at 7 of them, where a larger cell would probably lower its barrier.", "HSE06": 3.6, "DD-PBE0": 3.0, "HISS": 1.8, "HSE06, relaxed": 3.7}, {"member": "In:Ga:Zn = 1:1:1, cooled at 10 K/ps", "note": "Over 20 of 64 sites, with a standard error of about 0.67. In r²SCAN the defect would probably ionise first at 3 of them, and the hop is shallow at 12 of them, where a larger cell would probably lower its barrier.", "HSE06": 4.8, "DD-PBE0": 4.6, "HISS": 3.6, "HSE06, relaxed": 4.9}, {"member": "In:Ga:Zn = 2:1:1, cooled at 10 K/ps", "note": "Over 8 of 32 sites, with a standard error of about 0.88. In r²SCAN the defect would probably ionise first at 1 of them, and the hop is shallow at 6 of them, where a larger cell would probably lower its barrier.", "HSE06": 5.3, "DD-PBE0": 5.0, "HISS": 3.8, "HSE06, relaxed": 5.2}, {"member": "In:Ga:Zn = 3:1:1, cooled at 10 K/ps", "note": "Over 6 of 32 sites, with a standard error of about 0.93. In r²SCAN the hop is shallow at 4 of them, where a larger cell would probably lower its barrier.", "HSE06": 8.1, "DD-PBE0": 8.0, "HISS": 7.0, "HSE06, relaxed": 8.1}, {"member": "In:Ga:Zn = 4:1:1, cooled at 10 K/ps", "note": "Over 5 of 28 sites, with a standard error of about 1.68. In r²SCAN the defect would probably ionise first at 3 of them, and the hop is shallow at 5 of them, where a larger cell would probably lower its barrier.", "HSE06": 4.9, "DD-PBE0": 4.8, "HISS": 3.8, "HSE06, relaxed": 4.9}], "agreement": {"margin": 2.37, "all methods": {"on_each_member's_sign": {"agree": 4, "disagree": 0, "too_close_to_tell": 1}, "on_each_pair's_order": {"agree": 4, "disagree": 0, "too_close_to_tell": 6}}, "DD-PBE0 against HSE06": {"on_each_member's_sign": {"agree": 5, "disagree": 0}, "on_each_pair's_order": {"agree": 4, "disagree": 0, "too_close_to_tell": 6}, "mean_difference": -0.26, "mean_absolute_difference_as_percent_of_the_mean_size": 4.9, "mean_absolute_difference_in_changes_between_members_as_percent_of_their_mean_size": null}, "HISS against HSE06": {"on_each_member's_sign": {"agree": 4, "disagree": 0, "too_close_to_tell": 1}, "on_each_pair's_order": {"agree": 4, "disagree": 0, "too_close_to_tell": 6}, "mean_difference": -1.34, "mean_absolute_difference_as_percent_of_the_mean_size": 25.1, "mean_absolute_difference_in_changes_between_members_as_percent_of_their_mean_size": null}, "HSE06, relaxed against HSE06": {"on_each_member's_sign": {"agree": 5, "disagree": 0}, "on_each_pair's_order": {"agree": 4, "disagree": 0, "too_close_to_tell": 6}, "mean_difference": 0.02, "mean_absolute_difference_as_percent_of_the_mean_size": 1.1, "mean_absolute_difference_in_changes_between_members_as_percent_of_their_mean_size": null}}}]}